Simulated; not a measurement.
{"material": "Ru in hcp Co at 450 K", "family": "solutes at the grain boundaries of liners, plugs and other chip metals", "design": {"metal": "hcp Co", "solute": "Ru", "kelvin": 450}, "subject": "A solute's segregation to high-angle grain boundaries of a metal", "method": "The DFT code: r²SCAN with PAW at 420 eV and Gaussian smearing of 0.2 eV, extrapolated to none, with spin where the host is Co, and a starting spin on solutes that may keep one. One solute lies in a crystal of 96 to 128 atoms, or at one of three high-angle boundaries in a periodic bicrystal of 80 to 112. The learned potential PET-OMat (or PET-MAD, for Ti, and for O and F in Co, Mo and W) picks up to four sites at each, and DFT relaxes them. The boundaries' widths, the harmonic vibrations and the thermal expansion come from such a potential. White and Coghlan's isotherm combines the sites. Each energy is corrected, from DFT's stress, for the strain that the cell would release if the grain could swell or the boundary widen. The boundary's stiffness is the potential's.", "check_against_measurements": {"summary": "No usable free energy of one solute was found measured in any of these metals, so the checks are on others. On fourteen pairs in Cu, Ni, Al, Pt and Nb, the change between two solutes was 0.28 eV off, against 0.46 for predicting no change, and on ten in Fe it was 0.55 against 0.35, mostly since P and S were 1.1 and 0.7 eV too strong, with nearly every large change in the right direction. The measured values were about 0.6 of ours, so the error grows with the strength. Four pairs in hcp metals were checked, which is too few for a verdict. Ca and Y in Mg (−0.37 and −0.25 eV) were near the −0.32 and −0.27 that we derived from single boundaries' profiles (Mouhib 2024, whose own value from the peak is about −0.16, and Robson 2016). Co and Cr in Zr were too strong by 1.2 and 0.5 eV, against tracer diffusion's −0.07 and 0 (Corvalán Moya 2007), and the cause is unchecked. In an as-grown Ru film, which needn't be at equilibrium, one impurity that segregates in our calculation wasn't enriched at the boundaries (Wang and co-workers). Nothing checks the deepest site or the added volume, and the clean boundaries' energies, which the reports print, failed a check against hot metals, by threefold in W and Mo.", "properties": {"free energy of segregation to the boundaries": {"bar": "unchecked", "least_change_taken_as_resolved": "0.7 eV"}}, "failed": {"a clean boundary's energy": "an error in a change of 0.60 in the logarithm, against a bar of 0.30 and 0.50 for predicting no change"}}, "limits": "Three ordered boundaries stand for a polycrystal's. The sites fill independently, so solutes neither attract nor repel one another, beyond their own images 5 to 10 Å away. Whether the solute would dissolve or precipitate isn't tested. A site is set aside if the boundary rebuilds around it and stays so without the solute. In the small cell one grain can slide about 1 Å towards a solute. Such sites are kept, and their number is rough. A solute with no preference comes out near −0.05 eV, since the sites that are counted can make several monolayers. The boundaries in Ti, hcp Co and Au include twins or other boundaries of low energy, since some that are more general rebuild in the potential. r²SCAN in the DFT code gives hcp Co a fault of −75 mJ/m², against a measured 27 (Korner 1983), and magnetises Pd, which is held nonmagnetic here. The causes are unchecked. A solute with spin starts from one state in each cell, and no lower one is sought. In test cells of non-magnetic metals, of which only Cu's had a grain boundary, other starts lowered none by more than 0.13 eV, except Co in Au (0.7 eV). At the twist boundaries of Ti and hcp Co, the k-mesh lacks some of the cell's symmetry along its long axis, which the DFT code may warn of. The effect wasn't measured.", "values": [{"property": "volume that one dissolved atom adds", "value": 4.469, "unit": "Å³"}, {"property": "free energy of segregation to the boundaries", "value": -0.178, "unit": "eV"}, {"property": "segregation energy at the deepest site that was calculated", "value": -0.29, "unit": "eV"}], "free_energy_of_segregation_eV_by_kelvin": {"400": -0.177, "500": -0.18, "600": -0.185, "700": -0.191, "800": -0.198, "900": -0.206}, "report": "Co is hcp here, with a = 2.471 Å, c = 4.017 Å and a bulk modulus of 233 GPa, and is ferromagnetic, with 1.88 µB an atom.\nIn the grain, Ru (in place of one Co, 12 neighbours at 2.52 Å and the next at 3.48, +1.0 µB) changes the volume by +4.47 Å³, or +42% of one Co atom's. The learned potential PET-OMat relaxed that cell, and r²SCAN relaxed it further.\nThe energy to move one Ru from the grain to each site, without vibrations, so that a negative one attracts it. The learned potential PET-OMat picked and first relaxed these sites, and r²SCAN in the DFT code relaxed them further wherever its forces asked for that. A site's number names a place in that clean boundary, and is the same for every solute in this metal. Its count can take in other sites that are nearly alike.\n  (11-22) twin, clean 0.46 J/m² at 0 K:\n    -0.22 eV, counted as 9.9 sites/nm² (in place of one Co, 0.0 Å from site 3, with like sites only 2.48 Å apart, 12 neighbours at 2.51–2.61 Å and the next at 3.39, +1.1 µB)\n    -0.04 eV, counted as 19.8 sites/nm² (in place of one Co, 0.0 Å from site 2, with like sites only 2.46 Å apart, 12 neighbours at 2.49–2.56 Å and the next at 3.42, +1.0 µB)\n    -0.04 eV, counted as 29.7 sites/nm² (in place of one Co, 0.0 Å from site 5, with like sites only 2.46 Å apart, 12 neighbours at 2.50–2.55 Å and the next at 3.44, +1.0 µB)\n    Sites set aside, since the metal stayed rebuilt in the potential once the solute was gone: 1.\n  (10-13) twin, clean 0.31 J/m² at 0 K:\n    -0.29 eV, counted as 5.3 sites/nm² (in place of one Co, 0.0 Å from site 4, with like sites only 2.47 Å apart, 12 neighbours at 2.51–2.60 Å and the next at 3.45, +1.2 µB)\n    -0.13 eV, counted as 32.1 sites/nm² (in place of one Co, 0.0 Å from site 7, with like sites only 2.45 Å apart, 12 neighbours at 2.46–2.59 Å and the next at 3.42, +1.1 µB)\n    -0.01 eV, counted as 10.7 sites/nm² (in place of one Co, 0.0 Å from site 6, with like sites only 2.42 Å apart, 12 neighbours at 2.47–2.55 Å and the next at 3.43, +1.0 µB)\n  Σ7(0001) twist, clean 0.39 J/m² at 0 K:\n    +0.01 eV, counted as 16.2 sites/nm² (in place of one Co, 0.1 Å from site 2, with like sites only 2.35 Å apart, 13 neighbours at 2.43–3.01 Å and the next at 3.47, +1.0 µB)\n    +0.03 eV, counted as 21.6 sites/nm² (in place of one Co, 0.0 Å from site 5, with like sites only 2.46 Å apart, 12 neighbours at 2.48–2.54 Å and the next at 3.42, +1.0 µB)\n    +0.04 eV, counted as 43.2 sites/nm² (in place of one Co, 0.0 Å from site 6, with like sites only 2.42 Å apart, 12 neighbours at 2.49–2.54 Å and the next at 3.46, +1.0 µB)\n    Sites set aside, since the metal stayed rebuilt in the potential once the solute was gone: 1.\nTo the three boundaries together, at 450 K and a quarter of a monolayer, the free energy of segregation is -0.18 eV. It would be -0.17 without the vibrations and thermal expansion, which are the learned potential's, on the structures that it relaxed.\nThe isotherm gives every solute a lone atom's energy, even on neighbouring sites. If only every second one could fill where like sites are marked as close, and no site but those listed, the free energy would be -0.15 eV.", "cells": [{"cell": "clean grain", "dft_version": "0.2.0", "k_mesh": [7, 7, 5], "energy_eV": -492626.2541884353, "stress_GPa": [[-0.0817, 0.0, -0.0], [0.0, -0.0817, -0.0], [-0.0, -0.0, -0.3744]], "total_site_moment_bohr_magnetons": 180.86, "start_made_by": "the ideal lattice", "start_angstrom": {"symbols": ["Co", "Co", "Co", "Co", "Co", "Co", "Co", "Co", "Co", "Co", "Co", "Co", "Co", "Co", "Co", "Co", "Co", "Co", "Co", "Co", "Co", "Co", "Co", "Co", "Co", "Co", "Co", "Co", "Co", "Co", "Co", "Co", "Co", "Co", "Co", "Co", "Co", "Co", "Co", "Co", "Co", "Co", "Co", "Co", "Co", "Co", "Co", "Co", "Co", "Co", "Co", "Co", "Co", "Co", "Co", "Co", "Co", "Co", "Co", "Co", "Co", "Co", "Co", "Co", "Co", "Co", "Co", "Co", "Co", "Co", "Co", "Co", "Co", "Co", "Co", "Co", "Co", "Co", "Co", "Co", "Co", "Co", "Co", "Co", "Co", "Co", "Co", "Co", "Co", "Co", "Co", "Co", "Co", "Co", "Co", "Co"], "cell": [[9.8848, 0.0, 0.0], [-4.9424, 8.560488, 0.0], [0.0, 0.0, 12.0507]], "positions": [[0.0, 0.0, 0.0], [0.0, 1.426748, 2.00845], [0.0, 0.0, 4.0169], [0.0, 1.426748, 6.02535], [0.0, 0.0, 8.0338], [0.0, 1.426748, 10.04225], [-1.2356, 2.140122, 0.0], [-1.2356, 3.56687, 2.00845], [-1.2356, 2.140122, 4.0169], [-1.2356, 3.56687, 6.02535], [-1.2356, 2.140122, 8.0338], [-1.2356, 3.56687, 10.04225], [-2.4712, 4.280244, 0.0], [-2.4712, 5.706992, 2.00845], [-2.4712, 4.280244, 4.0169], [-2.4712, 5.706992, 6.02535], [-2.4712, 4.280244, 8.0338], [-2.4712, 5.706992, 10.04225], [-3.7068, 6.420366, 0.0], [-3.7068, 7.847114, 2.00845], [-3.7068, 6.420366, 4.0169], [-3.7068, 7.847114, 6.02535], [-3.7068, 6.420366, 8.0338], [-3.7068, 7.847114, 10.04225], [2.4712, 0.0, 0.0], [2.4712, 1.426748, 2.00845], [2.4712, 0.0, 4.0169], [2.4712, 1.426748, 6.02535], [2.4712, 0.0, 8.0338], [2.4712, 1.426748, 10.04225], [1.2356, 2.140122, 0.0], [1.2356, 3.56687, 2.00845], [1.2356, 2.140122, 4.0169], [1.2356, 3.56687, 6.02535], [1.2356, 2.140122, 8.0338], [1.2356, 3.56687, 10.04225], [0.0, 4.280244, 0.0], [0.0, 5.706992, 2.00845], [0.0, 4.280244, 4.0169], [0.0, 5.706992, 6.02535], [0.0, 4.280244, 8.0338], [0.0, 5.706992, 10.04225], [-1.2356, 6.420366, 0.0], [-1.2356, 7.847114, 2.00845], [-1.2356, 6.420366, 4.0169], [-1.2356, 7.847114, 6.02535], [-1.2356, 6.420366, 8.0338], [-1.2356, 7.847114, 10.04225], [4.9424, 0.0, 0.0], [4.9424, 1.426748, 2.00845], [4.9424, 0.0, 4.0169], [4.9424, 1.426748, 6.02535], [4.9424, 0.0, 8.0338], [4.9424, 1.426748, 10.04225], [3.7068, 2.140122, 0.0], [3.7068, 3.56687, 2.00845], [3.7068, 2.140122, 4.0169], [3.7068, 3.56687, 6.02535], [3.7068, 2.140122, 8.0338], [3.7068, 3.56687, 10.04225], [2.4712, 4.280244, 0.0], [2.4712, 5.706992, 2.00845], [2.4712, 4.280244, 4.0169], [2.4712, 5.706992, 6.02535], [2.4712, 4.280244, 8.0338], [2.4712, 5.706992, 10.04225], [1.2356, 6.420366, 0.0], [1.2356, 7.847114, 2.00845], [1.2356, 6.420366, 4.0169], [1.2356, 7.847114, 6.02535], [1.2356, 6.420366, 8.0338], [1.2356, 7.847114, 10.04225], [7.4136, 0.0, 0.0], [7.4136, 1.426748, 2.00845], [7.4136, 0.0, 4.0169], [7.4136, 1.426748, 6.02535], [7.4136, 0.0, 8.0338], [7.4136, 1.426748, 10.04225], [6.178, 2.140122, 0.0], [6.178, 3.56687, 2.00845], [6.178, 2.140122, 4.0169], [6.178, 3.56687, 6.02535], [6.178, 2.140122, 8.0338], [6.178, 3.56687, 10.04225], [4.9424, 4.280244, 0.0], [4.9424, 5.706992, 2.00845], [4.9424, 4.280244, 4.0169], [4.9424, 5.706992, 6.02535], [4.9424, 4.280244, 8.0338], [4.9424, 5.706992, 10.04225], [3.7068, 6.420366, 0.0], [3.7068, 7.847114, 2.00845], [3.7068, 6.420366, 4.0169], [3.7068, 7.847114, 6.02535], [3.7068, 6.420366, 8.0338], [3.7068, 7.847114, 10.04225]]}, "relaxed_by_dft_angstrom": {"symbols": ["Co", "Co", "Co", "Co", "Co", "Co", "Co", "Co", "Co", "Co", "Co", "Co", "Co", "Co", "Co", "Co", "Co", "Co", "Co", "Co", "Co", "Co", "Co", "Co", "Co", "Co", "Co", "Co", "Co", "Co", "Co", "Co", "Co", "Co", "Co", "Co", "Co", "Co", "Co", "Co", "Co", "Co", "Co", "Co", "Co", "Co", "Co", "Co", "Co", "Co", "Co", "Co", "Co", "Co", "Co", "Co", "Co", "Co", "Co", "Co", "Co", "Co", "Co", "Co", "Co", "Co", "Co", "Co", "Co", "Co", "Co", "Co", "Co", "Co", "Co", "Co", "Co", "Co", "Co", "Co", "Co", "Co", "Co", "Co", "Co", "Co", "Co", "Co", "Co", "Co", "Co", "Co", "Co", "Co", "Co", "Co"], "cell": [[9.8848, 0.0, 0.0], [-4.9424, 8.560488, 0.0], [0.0, 0.0, 12.0507]], "positions": [[-0.0, 0.0, -0.0], [-0.0, 1.426748, 2.00845], [-0.0, 0.0, 4.0169], [-0.0, 1.426748, 6.02535], [-0.0, 0.0, 8.0338], [-0.0, 1.426748, 10.04225], [-1.2356, 2.140122, -0.0], [-1.2356, 3.56687, 2.00845], [-1.2356, 2.140122, 4.0169], [-1.2356, 3.56687, 6.02535], [-1.2356, 2.140122, 8.0338], [-1.2356, 3.56687, 10.04225], [-2.4712, 4.280244, -0.0], [-2.4712, 5.706992, 2.00845], [-2.4712, 4.280244, 4.0169], [-2.4712, 5.706992, 6.02535], [-2.4712, 4.280244, 8.0338], [-2.4712, 5.706992, 10.04225], [-3.7068, 6.420366, -0.0], [-3.7068, 7.847114, 2.00845], [-3.7068, 6.420366, 4.0169], [-3.7068, 7.847114, 6.02535], [-3.7068, 6.420366, 8.0338], [-3.7068, 7.847114, 10.04225], [2.4712, 0.0, -0.0], [2.4712, 1.426748, 2.00845], [2.4712, 0.0, 4.0169], [2.4712, 1.426748, 6.02535], [2.4712, 0.0, 8.0338], [2.4712, 1.426748, 10.04225], [1.2356, 2.140122, -0.0], [1.2356, 3.56687, 2.00845], [1.2356, 2.140122, 4.0169], [1.2356, 3.56687, 6.02535], [1.2356, 2.140122, 8.0338], [1.2356, 3.56687, 10.04225], [-0.0, 4.280244, -0.0], [-0.0, 5.706992, 2.00845], [-0.0, 4.280244, 4.0169], [-0.0, 5.706992, 6.02535], [-0.0, 4.280244, 8.0338], [-0.0, 5.706992, 10.04225], [-1.2356, 6.420366, -0.0], [-1.2356, 7.847114, 2.00845], [-1.2356, 6.420366, 4.0169], [-1.2356, 7.847114, 6.02535], [-1.2356, 6.420366, 8.0338], [-1.2356, 7.847114, 10.04225], [4.9424, 0.0, -0.0], [4.9424, 1.426748, 2.00845], [4.9424, 0.0, 4.0169], [4.9424, 1.426748, 6.02535], [4.9424, 0.0, 8.0338], [4.9424, 1.426748, 10.04225], [3.7068, 2.140122, -0.0], [3.7068, 3.56687, 2.00845], [3.7068, 2.140122, 4.0169], [3.7068, 3.56687, 6.02535], [3.7068, 2.140122, 8.0338], [3.7068, 3.56687, 10.04225], [2.4712, 4.280244, -0.0], [2.4712, 5.706992, 2.00845], [2.4712, 4.280244, 4.0169], [2.4712, 5.706992, 6.02535], [2.4712, 4.280244, 8.0338], [2.4712, 5.706992, 10.04225], [1.2356, 6.420366, -0.0], [1.2356, 7.847114, 2.00845], [1.2356, 6.420366, 4.0169], [1.2356, 7.847114, 6.02535], [1.2356, 6.420366, 8.0338], [1.2356, 7.847114, 10.04225], [7.4136, 0.0, -0.0], [7.4136, 1.426748, 2.00845], [7.4136, 0.0, 4.0169], [7.4136, 1.426748, 6.02535], [7.4136, 0.0, 8.0338], [7.4136, 1.426748, 10.04225], [6.178, 2.140122, -0.0], [6.178, 3.56687, 2.00845], [6.178, 2.140122, 4.0169], [6.178, 3.56687, 6.02535], [6.178, 2.140122, 8.0338], [6.178, 3.56687, 10.04225], [4.9424, 4.280244, -0.0], [4.9424, 5.706992, 2.00845], [4.9424, 4.280244, 4.0169], [4.9424, 5.706992, 6.02535], [4.9424, 4.280244, 8.0338], [4.9424, 5.706992, 10.04225], [3.7068, 6.420366, -0.0], [3.7068, 7.847114, 2.00845], [3.7068, 6.420366, 4.0169], [3.7068, 7.847114, 6.02535], [3.7068, 6.420366, 8.0338], [3.7068, 7.847114, 10.04225]]}}, {"cell": "grain with one Ru", "site": "in place of one Co, 12 neighbours at 2.52 Å and the next at 3.48, +1.0 µB", "energy_from_the_grain_eV": 0.0, "dft_version": "0.2.0", "k_mesh": [7, 7, 5], "energy_eV": -493384.7793912903, "stress_GPa": [[-1.0562, -0.0, -0.0], [-0.0, -1.0562, -0.0], [-0.0, -0.0, -1.4836]], "total_site_moment_bohr_magnetons": 180.09, "start_made_by": "relaxation in the learned potential PET-OMat", "start_angstrom": {"symbols": ["Ru", "Co", "Co", "Co", "Co", "Co", "Co", "Co", "Co", "Co", "Co", "Co", "Co", "Co", "Co", "Co", "Co", "Co", "Co", "Co", "Co", "Co", "Co", "Co", "Co", "Co", "Co", "Co", "Co", "Co", "Co", "Co", "Co", "Co", "Co", "Co", "Co", "Co", "Co", "Co", "Co", "Co", "Co", "Co", "Co", "Co", "Co", "Co", "Co", "Co", "Co", "Co", "Co", "Co", "Co", "Co", "Co", "Co", "Co", "Co", "Co", "Co", "Co", "Co", "Co", "Co", "Co", "Co", "Co", "Co", "Co", "Co", "Co", "Co", "Co", "Co", "Co", "Co", "Co", "Co", "Co", "Co", "Co", "Co", "Co", "Co", "Co", "Co", "Co", "Co", "Co", "Co", "Co", "Co", "Co", "Co"], "cell": [[9.8848, 0.0, 0.0], [-4.9424, 8.560488, 0.0], [0.0, 0.0, 12.0507]], "positions": [[0.000944, 0.003896, 0.004883], [0.000944, 1.448501, 2.03669], [0.000944, 0.003896, 4.021742], [0.000944, 1.430692, 6.030233], [0.000944, 0.003896, 8.038724], [0.000944, 1.448501, 10.023776], [-1.247778, 2.171684, 0.004883], [-1.235063, 3.573913, 2.017167], [-1.237722, 2.145326, 4.026649], [-1.234728, 3.571705, 6.030233], [-1.237722, 2.145326, 8.033817], [-1.235063, 3.573913, 10.043299], [-2.469232, 4.284731, 0.004883], [-2.467735, 5.708963, 2.017167], [-2.471007, 4.283707, 4.022817], [-2.469479, 5.710356, 6.030233], [-2.471007, 4.283707, 8.037649], [-2.467735, 5.708963, 10.043299], [-3.688458, 6.399065, 0.004883], [-3.690392, 7.842082, 2.03669], [-3.706256, 6.420953, 4.026649], [-3.705814, 7.850986, 6.030233], [-3.706256, 6.420953, 8.033817], [-3.690392, 7.842082, 10.023776], [2.502665, 0.001428, 0.004883], [2.47088, 1.429914, 2.01145], [2.47481, 0.005898, 4.026649], [2.473781, 1.431589, 6.030233], [2.47481, 0.005898, 8.033817], [2.47088, 1.429914, 10.049016], [1.249667, 2.171684, 0.004883], [1.236951, 3.573913, 2.017167], [1.23961, 2.145326, 4.026649], [1.236616, 3.571705, 6.030233], [1.23961, 2.145326, 8.033817], [1.236951, 3.573913, 10.043299], [0.000944, 4.286441, 0.004883], [0.000944, 5.710888, 2.015081], [0.000944, 4.284325, 4.023868], [0.000944, 5.710888, 6.030233], [0.000944, 4.284325, 8.036599], [0.000944, 5.710888, 10.045385], [-1.232664, 6.423112, 0.004883], [-1.231728, 7.849789, 2.017167], [-1.234496, 6.42417, 4.023868], [-1.233806, 7.850603, 6.030233], [-1.234496, 6.42417, 8.036599], [-1.231728, 7.849789, 10.043299], [4.943344, 0.002714, 0.004883], [4.943344, 1.429583, 2.012255], [4.943344, 0.004764, 4.022817], [4.943344, 1.431068, 6.030233], [4.943344, 0.004764, 8.037649], [4.943344, 1.429583, 10.048212], [3.710155, 2.14541, 0.004883], [3.706825, 3.571297, 2.012255], [3.70856, 2.14449, 4.020559], [3.708111, 3.570555, 6.030233], [3.70856, 2.14449, 8.039907], [3.706825, 3.571297, 10.048212], [2.47112, 4.284731, 0.004883], [2.469623, 5.708963, 2.017167], [2.472895, 4.283707, 4.022817], [2.471367, 5.710356, 6.030233], [2.472895, 4.283707, 8.037649], [2.469623, 5.708963, 10.043299], [1.234552, 6.423112, 0.004883], [1.233616, 7.849789, 2.017167], [1.236384, 6.42417, 4.023868], [1.235695, 7.850603, 6.030233], [1.236384, 6.42417, 8.036599], [1.233616, 7.849789, 10.043299], [7.384023, 0.001428, 0.004883], [7.415809, 1.429914, 2.01145], [7.411878, 0.005898, 4.026649], [7.412907, 1.431589, 6.030233], [7.411878, 0.005898, 8.033817], [7.415809, 1.429914, 10.049016], [6.176534, 2.14541, 0.004883], [6.179863, 3.571297, 2.012255], [6.178128, 2.14449, 4.020559], [6.178577, 3.570555, 6.030233], [6.178128, 2.14449, 8.039907], [6.179863, 3.571297, 10.048212], [4.943344, 4.281357, 0.004883], [4.943344, 5.712349, 2.01145], [4.943344, 4.283198, 4.020559], [4.943344, 5.708998, 6.030233], [4.943344, 4.283198, 8.039907], [4.943344, 5.712349, 10.049016], [3.690346, 6.399065, 0.004883], [3.69228, 7.842082, 2.03669], [3.708144, 6.420953, 4.026649], [3.707702, 7.850986, 6.030233], [3.708144, 6.420953, 8.033817], [3.69228, 7.842082, 10.023776]]}, "relaxed_by_dft_angstrom": {"symbols": ["Ru", "Co", "Co", "Co", "Co", "Co", "Co", "Co", "Co", "Co", "Co", "Co", "Co", "Co", "Co", "Co", "Co", "Co", "Co", "Co", "Co", "Co", "Co", "Co", "Co", "Co", "Co", "Co", "Co", "Co", "Co", "Co", "Co", "Co", "Co", "Co", "Co", "Co", "Co", "Co", "Co", "Co", "Co", "Co", "Co", "Co", "Co", "Co", "Co", "Co", "Co", "Co", "Co", "Co", "Co", "Co", "Co", "Co", "Co", "Co", "Co", "Co", "Co", "Co", "Co", "Co", "Co", "Co", "Co", "Co", "Co", "Co", "Co", "Co", "Co", "Co", "Co", "Co", "Co", "Co", "Co", "Co", "Co", "Co", "Co", "Co", "Co", "Co", "Co", "Co", "Co", "Co", "Co", "Co", "Co", "Co"], "cell": [[9.8848, 0.0, 0.0], [-4.9424, 8.560488, 0.0], [0.0, 0.0, 12.0507]], "positions": [[0.000944, 0.003896, 0.004883], [0.000944, 1.454935, 2.059873], [0.000944, 0.003896, 4.021184], [0.000944, 1.432835, 6.030233], [0.000944, 0.003896, 8.039282], [0.000944, 1.454935, 10.000593], [-1.252978, 2.186851, 0.004883], [-1.235286, 3.577252, 2.020031], [-1.240596, 2.14824, 4.034663], [-1.234344, 3.575241, 6.030233], [-1.240596, 2.14824, 8.025804], [-1.235286, 3.577252, 10.040435], [-2.469548, 4.284549, 0.004883], [-2.464954, 5.7071, 2.020031], [-2.472524, 4.282831, 4.02604], [-2.466224, 5.708921, 6.030233], [-2.472524, 4.282831, 8.034426], [-2.464954, 5.7071, 10.040435], [-3.677922, 6.386979, 0.004883], [-3.68482, 7.838865, 2.059873], [-3.70517, 6.417007, 4.034663], [-3.703959, 7.849915, 6.030233], [-3.70517, 6.417007, 8.025804], [-3.68482, 7.838865, 10.000593], [2.5184, -0.001653, 0.004883], [2.466668, 1.427483, 2.004602], [2.47877, 0.00693, 4.034663], [2.474462, 1.431983, 6.030233], [2.47877, 0.00693, 8.025804], [2.466668, 1.427483, 10.055864], [1.254866, 2.186851, 0.004883], [1.237174, 3.577252, 2.020031], [1.242484, 2.14824, 4.034663], [1.236232, 3.575241, 6.030233], [1.242484, 2.14824, 8.025804], [1.237174, 3.577252, 10.040435], [0.000944, 4.293376, 0.004883], [0.000944, 5.710888, 2.021233], [0.000944, 4.282871, 4.025709], [0.000944, 5.710888, 6.030233], [0.000944, 4.282871, 8.034757], [0.000944, 5.710888, 10.039233], [-1.226658, 6.419645, 0.004883], [-1.228724, 7.848313, 2.020031], [-1.235755, 6.424897, 4.025709], [-1.230937, 7.848502, 6.030233], [-1.235755, 6.424897, 8.034757], [-1.228724, 7.848313, 10.040435], [4.943344, 0.003079, 0.004883], [4.943344, 1.429926, 2.015124], [4.943344, 0.006515, 4.02604], [4.943344, 1.432581, 6.030233], [4.943344, 0.006515, 8.034426], [4.943344, 1.429926, 10.045343], [3.713878, 2.14756, 0.004883], [3.707122, 3.571126, 2.015124], [3.708133, 2.144243, 4.017265], [3.709422, 3.569798, 6.030233], [3.708133, 2.144243, 8.043201], [3.707122, 3.571126, 10.045343], [2.471437, 4.284549, 0.004883], [2.466843, 5.7071, 2.020031], [2.474412, 4.282831, 4.02604], [2.468112, 5.708921, 6.030233], [2.474412, 4.282831, 8.034426], [2.466843, 5.7071, 10.040435], [1.228546, 6.419645, 0.004883], [1.230612, 7.848313, 2.020031], [1.237643, 6.424897, 4.025709], [1.232825, 7.848502, 6.030233], [1.237643, 6.424897, 8.034757], [1.230612, 7.848313, 10.040435], [7.368289, -0.001653, 0.004883], [7.42002, 1.427483, 2.004602], [7.407918, 0.00693, 4.034663], [7.412226, 1.431983, 6.030233], [7.407918, 0.00693, 8.025804], [7.42002, 1.427483, 10.055864], [6.172811, 2.14756, 0.004883], [6.179566, 3.571126, 2.015124], [6.178555, 2.144243, 4.017265], [6.177266, 3.569798, 6.030233], [6.178555, 2.144243, 8.043201], [6.179566, 3.571126, 10.045343], [4.943344, 4.277058, 0.004883], [4.943344, 5.717212, 2.004602], [4.943344, 4.283691, 4.017265], [4.943344, 5.708212, 6.030233], [4.943344, 4.283691, 8.043201], [4.943344, 5.717212, 10.055864], [3.67981, 6.386979, 0.004883], [3.686708, 7.838865, 2.059873], [3.707058, 6.417007, 4.034663], [3.705847, 7.849915, 6.030233], [3.707058, 6.417007, 8.025804], [3.686708, 7.838865, 10.000593]]}}, {"cell": "clean (11-22) twin boundary", "dft_version": "0.2.0", "k_mesh": [5, 5, 2], "energy_eV": -410519.5424346271, "stress_GPa": [[1.3604, -0.0, -0.0], [-0.0, 0.4799, -0.1752], [-0.0, -0.1752, 0.0908]], "total_site_moment_bohr_magnetons": 152.52, "start_made_by": "relaxation in the learned potential PET-OMat", "start_angstrom": {"symbols": ["Co", "Co", "Co", "Co", "Co", "Co", "Co", "Co", "Co", "Co", "Co", "Co", "Co", "Co", "Co", "Co", "Co", "Co", "Co", "Co", "Co", "Co", "Co", "Co", "Co", "Co", "Co", "Co", "Co", "Co", "Co", "Co", "Co", "Co", "Co", "Co", "Co", "Co", "Co", "Co", "Co", "Co", "Co", "Co", "Co", "Co", "Co", "Co", "Co", "Co", "Co", "Co", "Co", "Co", "Co", "Co", "Co", "Co", "Co", "Co", "Co", "Co", "Co", "Co", "Co", "Co", "Co", "Co", "Co", "Co", "Co", "Co", "Co", "Co", "Co", "Co", "Co", "Co", "Co", "Co"], "cell": [[4.280244, 4.716176, -0.0], [-4.280244, 4.716176, -0.0], [0.0, 0.786029, 21.322806]], "positions": [[0.723944, 2.575243, 16.57412], [1.429356, 4.933331, 16.57412], [-1.423323, 6.639956, 17.659697], [-0.703622, 8.998044, 17.659697], [-3.556902, 5.983425, 18.693677], [1.429957, 3.625337, 18.693677], [2.86173, 5.321001, 19.757704], [-0.70843, 7.679089, 19.757704], [0.722395, 4.665199, 20.803039], [-2.849339, 7.023287, 20.803039], [2.862517, 3.218918, 0.538792], [-0.709217, 5.577006, 0.538792], [0.721608, 2.563116, 1.584127], [-2.848552, 4.921204, 1.584127], [-1.41678, 6.616868, 2.648154], [3.570079, 4.25878, 2.648154], [0.716799, 1.244161, 3.682134], [1.4365, 3.602249, 3.682134], [-1.416178, 5.308874, 4.767712], [-0.710766, 7.666962, 4.767712], [3.580911, 5.60091, 15.579038], [-1.427612, 7.958998, 15.579038], [0.703545, 3.863299, 14.423604], [-2.830489, 6.221387, 14.423604], [-1.425213, 7.945922, 13.262714], [-0.701731, 5.587834, 13.262714], [0.724181, 2.568097, 12.275909], [1.429119, 4.926185, 12.275909], [-1.421159, 6.626844, 11.177672], [-0.705785, 8.984932, 11.177672], [0.718963, 1.257273, 10.164159], [1.434337, 3.615361, 10.164159], [-1.415941, 5.31602, 9.065922], [-0.711003, 7.674108, 9.065922], [0.714909, 4.65437, 8.079118], [1.438391, 2.296283, 8.079118], [2.843667, 4.020818, 6.918227], [-0.690367, 6.378906, 6.918227], [1.440789, 2.283207, 5.762793], [-3.567734, 4.641295, 5.762793], [0.723944, 7.291419, 16.57412], [-2.850888, 4.933331, 16.57412], [2.856921, 6.639956, 17.659697], [-0.703622, 4.281868, 17.659697], [0.723342, 5.983425, 18.693677], [1.429957, 8.341513, 18.693677], [-1.418514, 5.321001, 19.757704], [-0.70843, 2.962913, 19.757704], [0.722395, 9.381375, 20.803039], [1.430905, 7.023287, 20.803039], [-1.417727, 3.218918, 0.538792], [-0.709217, 0.86083, 0.538792], [0.721608, 7.279292, 1.584127], [1.431692, 4.921204, 1.584127], [-1.41678, 1.900692, 2.648154], [-0.710165, 4.25878, 2.648154], [0.716799, 5.960337, 3.682134], [-2.843743, 3.602249, 3.682134], [2.864065, 5.308874, 4.767712], [-0.710766, 2.950786, 4.767712], [-0.699333, 5.60091, 15.579038], [-1.427612, 3.242822, 15.579038], [0.703545, 8.579475, 14.423604], [1.449755, 6.221387, 14.423604], [-1.425213, 3.229747, 13.262714], [3.578513, 5.587834, 13.262714], [0.724181, 7.284273, 12.275909], [-2.851125, 4.926185, 12.275909], [2.859085, 6.626844, 11.177672], [-0.705785, 4.268756, 11.177672], [0.718963, 5.973449, 10.164159], [-2.845907, 3.615361, 10.164159], [2.864303, 5.31602, 9.065922], [-0.711003, 2.957932, 9.065922], [-3.565335, 4.65437, 8.079118], [1.438391, 7.012458, 8.079118], [-1.436577, 4.020818, 6.918227], [-0.690367, 1.66273, 6.918227], [1.440789, 6.999383, 5.762793], [0.71251, 4.641295, 5.762793]]}, "relaxed_by_dft_angstrom": {"symbols": ["Co", "Co", "Co", "Co", "Co", "Co", "Co", "Co", "Co", "Co", "Co", "Co", "Co", "Co", "Co", "Co", "Co", "Co", "Co", "Co", "Co", "Co", "Co", "Co", "Co", "Co", "Co", "Co", "Co", "Co", "Co", "Co", "Co", "Co", "Co", "Co", "Co", "Co", "Co", "Co", "Co", "Co", "Co", "Co", "Co", "Co", "Co", "Co", "Co", "Co", "Co", "Co", "Co", "Co", "Co", "Co", "Co", "Co", "Co", "Co", "Co", "Co", "Co", "Co", "Co", "Co", "Co", "Co", "Co", "Co", "Co", "Co", "Co", "Co", "Co", "Co", "Co", "Co", "Co", "Co"], "cell": [[4.280244, 4.716176, 0.0], [-4.280244, 4.716176, 0.0], [0.0, 0.786029, 21.322806]], "positions": [[0.732962, 2.529974, 16.562484], [1.420337, 4.888062, 16.562484], [-1.426936, 6.599823, 17.658093], [-0.700009, 8.957911, 17.658093], [-3.56011, 5.962594, 18.68955], [1.433165, 3.604506, 18.68955], [2.861705, 5.31477, 19.758347], [-0.708406, 7.672858, 19.758347], [0.724321, 4.660887, 20.80102], [-2.851266, 7.018975, 20.80102], [2.864443, 3.22323, 0.540811], [-0.711144, 5.581318, 0.540811], [0.721583, 2.569347, 1.583484], [-2.848528, 4.927435, 1.583484], [-1.419988, 6.637699, 2.652281], [3.573287, 4.279611, 2.652281], [0.713186, 1.284294, 3.683738], [1.440113, 3.642382, 3.683738], [-1.40716, 5.354143, 4.779347], [-0.719785, 7.712231, 4.779347], [3.563577, 5.572901, 15.574572], [-1.410278, 7.930989, 15.574572], [0.697778, 3.814383, 14.421093], [-2.824722, 6.172471, 14.421093], [-1.410593, 7.943969, 13.262418], [-0.716351, 5.585881, 13.262418], [0.733114, 2.537089, 12.284213], [1.420186, 4.895177, 12.284213], [-1.429402, 6.611504, 11.176826], [-0.697543, 8.969592, 11.176826], [0.71072, 1.272613, 10.165005], [1.442579, 3.630701, 10.165005], [-1.407008, 5.347028, 9.057618], [-0.719936, 7.705116, 9.057618], [0.729529, 4.656324, 8.079413], [1.423771, 2.298236, 8.079413], [2.8379, 4.069734, 6.920738], [-0.6846, 6.427822, 6.920738], [1.423455, 2.311216, 5.76726], [-3.5504, 4.669304, 5.76726], [0.732962, 7.24615, 16.562484], [-2.859907, 4.888062, 16.562484], [2.853308, 6.599823, 17.658093], [-0.700009, 4.241735, 17.658093], [0.720134, 5.962594, 18.68955], [1.433165, 8.320682, 18.68955], [-1.418539, 5.31477, 19.758347], [-0.708406, 2.956682, 19.758347], [0.724321, 9.377063, 20.80102], [1.428978, 7.018975, 20.80102], [-1.415801, 3.22323, 0.540811], [-0.711144, 0.865142, 0.540811], [0.721583, 7.285523, 1.583484], [1.431716, 4.927435, 1.583484], [-1.419988, 1.921523, 2.652281], [-0.706957, 4.279611, 2.652281], [0.713186, 6.00047, 3.683738], [-2.840131, 3.642382, 3.683738], [2.873084, 5.354143, 4.779347], [-0.719785, 2.996055, 4.779347], [-0.716667, 5.572901, 15.574572], [-1.410278, 3.214813, 15.574572], [0.697778, 8.530559, 14.421093], [1.455522, 6.172471, 14.421093], [-1.410593, 3.227793, 13.262418], [3.563893, 5.585881, 13.262418], [0.733114, 7.253265, 12.284213], [-2.860058, 4.895177, 12.284213], [2.850842, 6.611504, 11.176826], [-0.697543, 4.253416, 11.176826], [0.71072, 5.988789, 10.165005], [-2.837665, 3.630701, 10.165005], [2.873236, 5.347028, 9.057618], [-0.719936, 2.98894, 9.057618], [-3.550715, 4.656324, 8.079413], [1.423771, 7.014412, 8.079413], [-1.442344, 4.069734, 6.920738], [-0.6846, 1.711646, 6.920738], [1.423455, 7.027392, 5.76726], [0.729844, 4.669304, 5.76726]]}}, {"cell": "(11-22) twin boundary with one Ru", "site": "in place of one Co, 0.0 Å from site 3, with like sites only 2.48 Å apart, 12 neighbours at 2.51–2.61 Å and the next at 3.39, +1.1 µB", "energy_from_the_grain_eV": -0.221, "dft_version": "0.2.0", "k_mesh": [5, 5, 2], "energy_eV": -411278.2926805692, "stress_GPa": [[0.0966, -0.2093, -0.0091], [-0.2093, -0.5127, 0.0294], [-0.0091, 0.0294, -0.9328]], "total_site_moment_bohr_magnetons": 151.7, "start_made_by": "relaxation in the learned potential PET-OMat", "start_angstrom": {"symbols": ["Co", "Co", "Co", "Co", "Co", "Co", "Co", "Co", "Co", "Co", "Co", "Co", "Co", "Co", "Co", "Co", "Co", "Co", "Co", "Co", "Co", "Co", "Co", "Co", "Co", "Co", "Co", "Co", "Co", "Co", "Co", "Co", "Co", "Co", "Co", "Co", "Co", "Co", "Co", "Co", "Co", "Co", "Co", "Co", "Co", "Co", "Co", "Co", "Co", "Co", "Co", "Co", "Co", "Co", "Co", "Co", "Co", "Co", "Co", "Co", "Co", "Co", "Co", "Ru", "Co", "Co", "Co", "Co", "Co", "Co", "Co", "Co", "Co", "Co", "Co", "Co", "Co", "Co", "Co", "Co"], "cell": [[4.280244, 4.716176, 0.0], [-4.280244, 4.716176, 0.0], [0.0, 0.786029, 21.322806]], "positions": [[0.744223, 2.527395, 16.579372], [1.420925, 4.876421, 16.597339], [-1.422147, 6.599451, 17.673639], [-0.69955, 8.960279, 17.675259], [-3.558144, 5.96184, 18.704905], [1.436806, 3.601023, 18.708082], [2.863469, 5.314595, 19.771385], [-0.704282, 7.673754, 19.772155], [0.726125, 4.659874, 20.814071], [-2.848194, 7.018124, 20.814032], [2.866303, 3.222897, 0.550959], [-0.708028, 5.581456, 0.551092], [0.723373, 2.568476, 1.592358], [-2.845372, 4.926922, 1.592392], [-1.418065, 6.636918, 2.659153], [3.576265, 4.279018, 2.658621], [0.714983, 1.282993, 3.68931], [1.443428, 3.64139, 3.687917], [-1.404917, 5.353672, 4.782822], [-0.71693, 7.712479, 4.782033], [3.59208, 5.564185, 15.592752], [-1.402766, 7.933514, 15.582262], [0.676698, 3.777188, 14.425942], [-2.812008, 6.166211, 14.426142], [-1.403213, 7.955046, 13.26531], [-0.73015, 5.587311, 13.252334], [0.744855, 2.540757, 12.277978], [1.42165, 4.889393, 12.258868], [-1.424618, 6.618921, 11.171261], [-0.696111, 8.979146, 11.169262], [0.713343, 1.279605, 10.16033], [1.446565, 3.634275, 10.15569], [-1.403322, 5.355544, 9.053424], [-0.715621, 7.713628, 9.05371], [0.732013, 4.663103, 8.0765], [1.426478, 2.30419, 8.076262], [2.839675, 4.072935, 6.920946], [-0.680762, 6.431074, 6.919595], [1.426869, 2.309263, 5.767778], [-3.548541, 4.666358, 5.768235], [0.727396, 7.258513, 16.598508], [-2.853267, 4.886233, 16.583258], [2.856495, 6.600932, 17.666154], [-0.693543, 4.24241, 17.679013], [0.724477, 5.962574, 18.706946], [1.437676, 8.321294, 18.708576], [-1.415774, 5.315792, 19.772712], [-0.705785, 2.955494, 19.771816], [0.726194, 9.376899, 20.813957], [1.432212, 7.018394, 20.81375], [-1.413933, 3.222776, 0.551352], [-0.70818, 0.865154, 0.551025], [0.723571, 7.284746, 1.592235], [1.43478, 4.926967, 1.591883], [-1.418007, 1.920466, 2.659212], [-0.703984, 4.279134, 2.658603], [0.714875, 5.999062, 3.688865], [-2.836706, 3.641642, 3.688022], [2.875428, 5.353459, 4.782652], [-0.716819, 2.996462, 4.78189], [-0.73182, 5.565891, 15.594707], [-1.392804, 3.229741, 15.598098], [0.707765, 8.555183, 14.426116], [1.463298, 6.174384, 14.426172], [-1.393521, 3.250746, 13.248794], [3.593973, 5.585144, 13.253569], [0.72721, 7.271988, 12.258098], [-2.852455, 4.899188, 12.273255], [2.854099, 6.620161, 11.179103], [-0.690046, 4.261272, 11.165628], [0.716207, 5.996498, 10.157673], [-2.832571, 3.638432, 10.155079], [2.875416, 5.354283, 9.054849], [-0.717465, 2.99494, 9.053817], [-3.54803, 4.664877, 8.076851], [1.426038, 7.021483, 8.075536], [-1.4406, 4.072768, 6.920651], [-0.681121, 1.714513, 6.919752], [1.42713, 7.025128, 5.767187], [0.731852, 4.666632, 5.768177]]}, "relaxed_by_dft_angstrom": {"symbols": ["Co", "Co", "Co", "Co", "Co", "Co", "Co", "Co", "Co", "Co", "Co", "Co", "Co", "Co", "Co", "Co", "Co", "Co", "Co", "Co", "Co", "Co", "Co", "Co", "Co", "Co", "Co", "Co", "Co", "Co", "Co", "Co", "Co", "Co", "Co", "Co", "Co", "Co", "Co", "Co", "Co", "Co", "Co", "Co", "Co", "Co", "Co", "Co", "Co", "Co", "Co", "Co", "Co", "Co", "Co", "Co", "Co", "Co", "Co", "Co", "Co", "Co", "Co", "Ru", "Co", "Co", "Co", "Co", "Co", "Co", "Co", "Co", "Co", "Co", "Co", "Co", "Co", "Co", "Co", "Co"], "cell": [[4.280244, 4.716176, 0.0], [-4.280244, 4.716176, 0.0], [0.0, 0.786029, 21.322806]], "positions": [[0.750729, 2.518136, 16.592349], [1.419056, 4.854222, 16.615635], [-1.417503, 6.584297, 17.679666], [-0.699304, 8.946359, 17.688725], [-3.558043, 5.955675, 18.710513], [1.440162, 3.594665, 18.722471], [2.861993, 5.31491, 19.780774], [-0.703599, 7.664712, 19.778285], [0.723131, 4.655475, 20.817294], [-2.846895, 7.011148, 20.819417], [2.861961, 3.2253, 0.555027], [-0.706497, 5.585922, 0.557311], [0.719725, 2.574248, 1.593751], [-2.843875, 4.931945, 1.594496], [-1.424563, 6.641413, 2.659703], [3.577968, 4.282612, 2.657872], [0.709161, 1.297102, 3.689469], [1.443884, 3.656717, 3.689802], [-1.408375, 5.367981, 4.783424], [-0.718305, 7.726511, 4.781844], [3.621164, 5.545538, 15.609229], [-1.397618, 7.937059, 15.58886], [0.669171, 3.716554, 14.429122], [-2.803981, 6.150986, 14.428596], [-1.402193, 7.988232, 13.259494], [-0.741724, 5.609224, 13.245292], [0.751828, 2.544853, 12.267037], [1.414935, 4.882389, 12.238616], [-1.422842, 6.611914, 11.161687], [-0.697104, 8.973027, 11.155388], [0.710788, 1.283, 10.1559], [1.448609, 3.637722, 10.140721], [-1.404201, 5.356466, 9.039288], [-0.720326, 7.712053, 9.043756], [0.728754, 4.652915, 8.075168], [1.424928, 2.291584, 8.071714], [2.833545, 4.088871, 6.914811], [-0.67964, 6.448988, 6.914177], [1.426471, 2.325896, 5.760989], [-3.552345, 4.68266, 5.763673], [0.727567, 7.260952, 16.612385], [-2.847261, 4.86736, 16.590062], [2.85386, 6.583615, 17.661075], [-0.694481, 4.225394, 17.693397], [0.722394, 5.959669, 18.71678], [1.441648, 8.31476, 18.721048], [-1.417041, 5.312246, 19.7831], [-0.705079, 2.942968, 19.776131], [0.72059, 9.374723, 20.819871], [1.432813, 7.015428, 20.821161], [-1.417365, 3.225328, 0.553543], [-0.706478, 0.868209, 0.556997], [0.71925, 7.291981, 1.594322], [1.435528, 4.931644, 1.592535], [-1.424527, 1.925047, 2.658945], [-0.702338, 4.281654, 2.657959], [0.709365, 6.013047, 3.688494], [-2.836193, 3.655934, 3.689547], [2.872818, 5.368088, 4.782737], [-0.717253, 3.010832, 4.782709], [-0.738442, 5.558257, 15.600987], [-1.39007, 3.222714, 15.607906], [0.715652, 8.549634, 14.427304], [1.4816, 6.135461, 14.426513], [-1.390762, 3.26574, 13.245334], [3.623657, 5.588705, 13.237339], [0.724725, 7.287363, 12.248413], [-2.848606, 4.892291, 12.267584], [2.848454, 6.609889, 11.185952], [-0.692672, 4.251127, 11.152985], [0.710499, 6.004383, 10.146741], [-2.830055, 3.641101, 10.144146], [2.873935, 5.360474, 9.043492], [-0.719282, 2.989857, 9.048018], [-3.555135, 4.656993, 8.075258], [1.424435, 7.014531, 8.069648], [-1.445906, 4.088346, 6.916332], [-0.680615, 1.731093, 6.914498], [1.426947, 7.040824, 5.758916], [0.727845, 4.685336, 5.76351]]}}, {"cell": "(11-22) twin boundary with one Ru", "site": "in place of one Co, 0.0 Å from site 2, with like sites only 2.46 Å apart, 12 neighbours at 2.49–2.56 Å and the next at 3.42, +1.0 µB", "energy_from_the_grain_eV": -0.038, "dft_version": "0.2.0", "k_mesh": [5, 5, 2], "energy_eV": -411278.1079178045, "stress_GPa": [[0.179, -0.0021, -0.0184], [-0.0021, -0.676, 0.0766], [-0.0184, 0.0766, -1.0446]], "total_site_moment_bohr_magnetons": 151.53, "start_made_by": "relaxation in the learned potential PET-OMat", "start_angstrom": {"symbols": ["Co", "Co", "Co", "Co", "Co", "Co", "Co", "Co", "Co", "Co", "Co", "Co", "Co", "Co", "Co", "Co", "Co", "Co", "Co", "Ru", "Co", "Co", "Co", "Co", "Co", "Co", "Co", "Co", "Co", "Co", "Co", "Co", "Co", "Co", "Co", "Co", "Co", "Co", "Co", "Co", "Co", "Co", "Co", "Co", "Co", "Co", "Co", "Co", "Co", "Co", "Co", "Co", "Co", "Co", "Co", "Co", "Co", "Co", "Co", "Co", "Co", "Co", "Co", "Co", "Co", "Co", "Co", "Co", "Co", "Co", "Co", "Co", "Co", "Co", "Co", "Co", "Co", "Co", "Co", "Co"], "cell": [[4.280244, 4.716176, 0.0], [-4.280244, 4.716176, 0.0], [0.0, 0.786029, 21.322806]], "positions": [[0.734553, 2.53202, 16.565882], [1.423127, 4.890894, 16.565225], [-1.425209, 6.602159, 17.66008], [-0.697345, 8.961095, 17.65843], [-3.55863, 5.965535, 18.690017], [1.43643, 3.607638, 18.688366], [2.863647, 5.318684, 19.755862], [-0.70495, 7.677661, 19.755022], [0.727061, 4.663748, 20.796602], [-2.846749, 7.022789, 20.796339], [2.868157, 3.22755, 0.533894], [-0.705024, 5.585513, 0.530727], [0.725146, 2.574104, 1.577079], [-2.84644, 4.932035, 1.575158], [-1.422465, 6.634323, 2.627869], [3.576298, 4.298955, 2.62757], [0.7239, 1.286404, 3.684732], [1.425108, 3.65381, 3.669599], [-1.407634, 5.332983, 4.785169], [-0.713713, 7.71422, 4.791028], [3.566219, 5.575424, 15.579163], [-1.409841, 7.931879, 15.580062], [0.698838, 3.813837, 14.427953], [-2.822796, 6.171208, 14.427336], [-1.409517, 7.942467, 13.270866], [-0.71446, 5.585491, 13.270938], [0.735153, 2.53536, 12.295003], [1.422454, 4.894, 12.294491], [-1.427312, 6.609139, 11.18864], [-0.694979, 8.967008, 11.189694], [0.712715, 1.268731, 10.180122], [1.444918, 3.628337, 10.178157], [-1.405585, 5.339835, 9.077934], [-0.71805, 7.703682, 9.075544], [0.733095, 4.649715, 8.091829], [1.426842, 2.292092, 8.100622], [2.833219, 4.079509, 6.953792], [-0.687772, 6.409002, 6.960154], [1.390188, 2.316825, 5.793628], [-3.516535, 4.693123, 5.796827], [0.734174, 7.248353, 16.566126], [-2.857224, 4.890916, 16.565597], [2.854833, 6.602503, 17.659991], [-0.696733, 4.244957, 17.658157], [0.722004, 5.965429, 18.68973], [1.436036, 8.324221, 18.6885], [-1.416652, 5.318113, 19.756033], [-0.705151, 2.961942, 19.754929], [0.726243, 9.38103, 20.798448], [1.432497, 7.025082, 20.796418], [-1.413034, 3.228778, 0.53685], [-0.707287, 0.873875, 0.531581], [0.725091, 7.291068, 1.58317], [1.438617, 4.933288, 1.572739], [-1.40916, 1.9311, 2.646538], [-0.700289, 4.292058, 2.644478], [0.736642, 5.993124, 3.67071], [-2.812485, 3.654356, 3.672734], [2.881133, 5.384794, 4.777866], [-0.70828, 3.005618, 4.779286], [-0.714264, 5.575272, 15.579239], [-1.410041, 3.216044, 15.580555], [0.698525, 8.52975, 14.427885], [1.457579, 6.171413, 14.42761], [-1.409257, 3.225498, 13.271777], [3.566288, 5.585213, 13.270627], [0.734276, 7.251309, 12.29461], [-2.857062, 4.892617, 12.294948], [2.852172, 6.609153, 11.189868], [-0.694463, 4.250162, 11.190597], [0.712572, 5.984376, 10.175648], [-2.835581, 3.624704, 10.178962], [2.875824, 5.346873, 9.075544], [-0.717911, 2.985022, 9.073154], [-3.545304, 4.65259, 8.098703], [1.422175, 7.011308, 8.088648], [-1.425021, 4.061601, 6.936805], [-0.684499, 1.703836, 6.937007], [1.46021, 7.028533, 5.784284], [0.743798, 4.68762, 5.771262]]}, "relaxed_by_dft_angstrom": {"symbols": ["Co", "Co", "Co", "Co", "Co", "Co", "Co", "Co", "Co", "Co", "Co", "Co", "Co", "Co", "Co", "Co", "Co", "Co", "Co", "Ru", "Co", "Co", "Co", "Co", "Co", "Co", "Co", "Co", "Co", "Co", "Co", "Co", "Co", "Co", "Co", "Co", "Co", "Co", "Co", "Co", "Co", "Co", "Co", "Co", "Co", "Co", "Co", "Co", "Co", "Co", "Co", "Co", "Co", "Co", "Co", "Co", "Co", "Co", "Co", "Co", "Co", "Co", "Co", "Co", "Co", "Co", "Co", "Co", "Co", "Co", "Co", "Co", "Co", "Co", "Co", "Co", "Co", "Co", "Co", "Co"], "cell": [[4.280244, 4.716176, 0.0], [-4.280244, 4.716176, 0.0], [0.0, 0.786029, 21.322806]], "positions": [[0.733105, 2.522396, 16.562625], [1.421945, 4.881825, 16.563131], [-1.428239, 6.592949, 17.655597], [-0.696469, 8.951907, 17.654817], [-3.562597, 5.963977, 18.685278], [1.438488, 3.604714, 18.683695], [2.861191, 5.31564, 19.751377], [-0.705261, 7.673121, 19.748113], [0.724565, 4.660029, 20.784988], [-2.846143, 7.021255, 20.789146], [2.866193, 3.228244, 0.52258], [-0.703417, 5.585857, 0.516505], [0.725544, 2.581371, 1.567759], [-2.848459, 4.937237, 1.560401], [-1.420016, 6.625597, 2.608196], [3.573086, 4.319131, 2.606339], [0.733775, 1.295372, 3.680679], [1.412297, 3.666025, 3.654246], [-1.397584, 5.326083, 4.780176], [-0.715329, 7.728375, 4.78807], [3.565868, 5.56603, 15.58173], [-1.411171, 7.924164, 15.582832], [0.696297, 3.802782, 14.43105], [-2.821845, 6.161105, 14.431346], [-1.410195, 7.947501, 13.272618], [-0.71437, 5.589055, 13.27183], [0.735724, 2.532362, 12.302798], [1.421619, 4.891768, 12.303279], [-1.431246, 6.602269, 11.197223], [-0.692229, 8.960631, 11.197942], [0.710061, 1.270692, 10.188131], [1.445714, 3.631705, 10.187613], [-1.405467, 5.336447, 9.084324], [-0.719952, 7.702277, 9.084052], [0.734005, 4.636764, 8.103755], [1.427541, 2.281022, 8.114487], [2.836893, 4.101093, 6.973646], [-0.697881, 6.401049, 6.973792], [1.378013, 2.33363, 5.809732], [-3.506284, 4.72645, 5.807651], [0.733025, 7.238607, 16.563042], [-2.858397, 4.880979, 16.563081], [2.85232, 6.593852, 17.655984], [-0.695328, 4.235736, 17.653847], [0.718115, 5.963972, 18.686025], [1.43804, 8.321888, 18.684175], [-1.420859, 5.312903, 19.748491], [-0.704494, 2.96008, 19.74876], [0.723925, 9.376286, 20.787435], [1.43221, 7.026885, 20.789243], [-1.41421, 3.230565, 0.528752], [-0.706918, 0.876974, 0.518614], [0.723238, 7.301092, 1.580029], [1.438941, 4.94057, 1.552562], [-1.40797, 1.938607, 2.638371], [-0.699969, 4.303325, 2.634649], [0.743264, 5.990066, 3.656019], [-2.803226, 3.663288, 3.666156], [2.890006, 5.414161, 4.78401], [-0.704008, 3.020596, 4.777295], [-0.714865, 5.566876, 15.581899], [-1.411308, 3.207863, 15.583935], [0.696678, 8.518273, 14.431536], [1.459317, 6.16064, 14.43167], [-1.410129, 3.230325, 13.274467], [3.56711, 5.588804, 13.271425], [0.733991, 7.247737, 12.303929], [-2.857551, 4.889078, 12.303909], [2.84848, 6.604804, 11.20011], [-0.692091, 4.24367, 11.198891], [0.707009, 5.988006, 10.18339], [-2.833355, 3.625529, 10.188365], [2.874461, 5.347104, 9.090749], [-0.720463, 2.98148, 9.078952], [-3.54484, 4.637396, 8.114135], [1.417051, 6.997691, 8.098156], [-1.421288, 4.064811, 6.940187], [-0.688441, 1.709529, 6.949526], [1.471516, 7.043715, 5.79041], [0.756301, 4.708618, 5.769286]]}}, {"cell": "(11-22) twin boundary with one Ru", "site": "in place of one Co, 0.0 Å from site 5, with like sites only 2.46 Å apart, 12 neighbours at 2.50–2.55 Å and the next at 3.44, +1.0 µB", "energy_from_the_grain_eV": -0.036, "dft_version": "0.2.0", "k_mesh": [5, 5, 2], "energy_eV": -411278.1071557646, "stress_GPa": [[0.1238, -0.0011, -0.0176], [-0.0011, -0.7058, -0.0475], [-0.0176, -0.0475, -0.9934]], "total_site_moment_bohr_magnetons": 151.53, "start_made_by": "relaxation in the learned potential PET-OMat", "start_angstrom": {"symbols": ["Co", "Co", "Co", "Co", "Co", "Co", "Co", "Co", "Co", "Co", "Co", "Co", "Co", "Co", "Co", "Co", "Co", "Co", "Co", "Co", "Co", "Co", "Co", "Co", "Co", "Co", "Co", "Co", "Co", "Co", "Co", "Co", "Co", "Co", "Co", "Co", "Co", "Co", "Co", "Co", "Co", "Co", "Co", "Co", "Co", "Co", "Co", "Co", "Co", "Co", "Co", "Co", "Co", "Co", "Co", "Ru", "Co", "Co", "Co", "Co", "Co", "Co", "Co", "Co", "Co", "Co", "Co", "Co", "Co", "Co", "Co", "Co", "Co", "Co", "Co", "Co", "Co", "Co", "Co", "Co"], "cell": [[4.280244, 4.716176, 0.0], [-4.280244, 4.716176, 0.0], [0.0, 0.786029, 21.322806]], "positions": [[0.734132, 2.53081, 16.562207], [1.422784, 4.88966, 16.5614], [-1.425423, 6.600671, 17.65559], [-0.697386, 8.959828, 17.654314], [-3.557859, 5.961739, 18.685292], [1.435804, 3.606954, 18.684407], [2.863688, 5.316244, 19.754422], [-0.705617, 7.678292, 19.748683], [0.727521, 4.661286, 20.800647], [-2.845563, 7.02057, 20.789869], [2.875445, 3.227163, 0.535752], [-0.709273, 5.596324, 0.514461], [0.746287, 2.555718, 1.571774], [-2.866079, 4.933, 1.568986], [-1.416564, 6.663906, 2.65474], [3.583502, 4.281571, 2.656161], [0.72312, 1.288673, 3.690093], [1.470802, 3.639048, 3.704348], [-1.409967, 5.366426, 4.814859], [-0.714492, 7.708478, 4.7955], [3.565559, 5.573784, 15.574698], [-1.409513, 7.930572, 15.57648], [0.698818, 3.816107, 14.424415], [-2.822757, 6.173868, 14.424082], [-1.409502, 7.947946, 13.267442], [-0.713618, 5.591036, 13.26699], [0.734834, 2.541595, 12.291245], [1.423527, 4.899465, 12.291464], [-1.427695, 6.615499, 11.185069], [-0.694117, 8.973326, 11.1865], [0.713208, 1.27595, 10.175861], [1.445237, 3.634559, 10.175484], [-1.403421, 5.349892, 9.070121], [-0.717114, 7.70934, 9.070979], [0.734187, 4.660481, 8.090096], [1.426702, 2.300956, 8.09502], [2.841252, 4.069521, 6.934421], [-0.679328, 6.429646, 6.939134], [1.422924, 2.314937, 5.787163], [-3.545645, 4.672505, 5.784134], [0.734043, 7.247054, 16.562732], [-2.857221, 4.889361, 16.561436], [2.854789, 6.59972, 17.655924], [-0.697434, 4.243043, 17.65439], [0.721197, 5.963052, 18.686915], [1.436883, 8.320631, 18.68447], [-1.415352, 5.315228, 19.750916], [-0.703101, 2.956731, 19.74793], [0.727037, 9.377013, 20.793961], [1.429799, 7.018551, 20.792437], [-1.419574, 3.212894, 0.514206], [-0.704967, 0.872095, 0.532923], [0.73096, 7.282891, 1.585648], [1.461866, 4.933954, 1.570499], [-1.417368, 1.896626, 2.658174], [-0.702831, 4.27999, 2.65703], [0.738454, 6.01576, 3.704477], [-2.86034, 3.637684, 3.708416], [2.88381, 5.351261, 4.794793], [-0.718567, 2.982268, 4.815835], [-0.714698, 5.573497, 15.575357], [-1.409547, 3.214181, 15.576384], [0.698799, 8.532408, 14.424364], [1.457144, 6.174184, 14.424282], [-1.409642, 3.231722, 13.267263], [3.566693, 5.591507, 13.266643], [0.734615, 7.257429, 12.291336], [-2.856904, 4.899437, 12.291898], [2.852704, 6.615339, 11.185003], [-0.694221, 4.257336, 11.186332], [0.712964, 5.991996, 10.175625], [-2.834347, 3.634541, 10.17666], [2.875677, 5.349363, 9.071068], [-0.715854, 2.993428, 9.070736], [-3.547505, 4.659393, 8.093971], [1.427154, 7.0182, 8.097401], [-1.438426, 4.070633, 6.938324], [-0.682518, 1.708668, 6.940234], [1.427131, 7.026653, 5.788113], [0.733344, 4.66922, 5.776617]]}, "relaxed_by_dft_angstrom": {"symbols": ["Co", "Co", "Co", "Co", "Co", "Co", "Co", "Co", "Co", "Co", "Co", "Co", "Co", "Co", "Co", "Co", "Co", "Co", "Co", "Co", "Co", "Co", "Co", "Co", "Co", "Co", "Co", "Co", "Co", "Co", "Co", "Co", "Co", "Co", "Co", "Co", "Co", "Co", "Co", "Co", "Co", "Co", "Co", "Co", "Co", "Co", "Co", "Co", "Co", "Co", "Co", "Co", "Co", "Co", "Co", "Ru", "Co", "Co", "Co", "Co", "Co", "Co", "Co", "Co", "Co", "Co", "Co", "Co", "Co", "Co", "Co", "Co", "Co", "Co", "Co", "Co", "Co", "Co", "Co", "Co"], "cell": [[4.280244, 4.716176, 0.0], [-4.280244, 4.716176, 0.0], [0.0, 0.786029, 21.322806]], "positions": [[0.733036, 2.520175, 16.556327], [1.421762, 4.878278, 16.554691], [-1.42758, 6.590367, 17.649202], [-0.696481, 8.950911, 17.646372], [-3.560885, 5.95589, 18.675066], [1.436932, 3.606623, 18.679403], [2.86328, 5.310403, 19.748747], [-0.705317, 7.671914, 19.737023], [0.725693, 4.662346, 20.799074], [-2.845025, 7.017376, 20.770848], [2.879198, 3.227452, 0.528864], [-0.713346, 5.608325, 0.497801], [0.750216, 2.540401, 1.554856], [-2.876034, 4.929702, 1.55326], [-1.415394, 6.684725, 2.658403], [3.592541, 4.285213, 2.653372], [0.728343, 1.307793, 3.691804], [1.488369, 3.653548, 3.714449], [-1.407178, 5.394795, 4.838499], [-0.715845, 7.717751, 4.802885], [3.565592, 5.561358, 15.572719], [-1.410446, 7.919559, 15.576112], [0.696193, 3.805348, 14.423762], [-2.821893, 6.164061, 14.424312], [-1.410329, 7.955052, 13.266063], [-0.713554, 5.599168, 13.264263], [0.735398, 2.540912, 12.294933], [1.422671, 4.89785, 12.295673], [-1.431669, 6.611859, 11.188074], [-0.692142, 8.968518, 11.192828], [0.708968, 1.279725, 10.180945], [1.447482, 3.640546, 10.17576], [-1.401637, 5.350385, 9.075481], [-0.71717, 7.712559, 9.07531], [0.735997, 4.655187, 8.088939], [1.429436, 2.291688, 8.106393], [2.841242, 4.083669, 6.938835], [-0.678719, 6.448001, 6.953393], [1.417547, 2.33174, 5.79903], [-3.545167, 4.687902, 5.788248], [0.732518, 7.236752, 16.555408], [-2.857827, 4.877444, 16.55418], [2.850557, 6.587065, 17.645848], [-0.697331, 4.231126, 17.645376], [0.718424, 5.955628, 18.677518], [1.439002, 8.316566, 18.678405], [-1.416227, 5.307064, 19.741813], [-0.701579, 2.94772, 19.734406], [0.728244, 9.374662, 20.785365], [1.427644, 7.014198, 20.777333], [-1.417346, 3.198863, 0.495251], [-0.704637, 0.877106, 0.524883], [0.738541, 7.277902, 1.58173], [1.476192, 4.93146, 1.558636], [-1.41938, 1.882672, 2.653684], [-0.699146, 4.282364, 2.661114], [0.740635, 6.044477, 3.72175], [-2.874805, 3.65372, 3.725729], [2.8854, 5.362738, 4.80175], [-0.730178, 2.982287, 4.841592], [-0.715496, 5.561554, 15.573759], [-1.410467, 3.20321, 15.575303], [0.696299, 8.52118, 14.423621], [1.458434, 6.163178, 14.423951], [-1.410352, 3.238897, 13.265116], [3.566832, 5.599747, 13.263507], [0.734921, 7.256107, 12.295208], [-2.857876, 4.898426, 12.297605], [2.849015, 6.611535, 11.187472], [-0.691606, 4.252197, 11.192231], [0.708594, 5.995133, 10.179842], [-2.83148, 3.640991, 10.181561], [2.876093, 5.348218, 9.075763], [-0.713573, 2.996189, 9.072886], [-3.546919, 4.653519, 8.103626], [1.430114, 7.01205, 8.115916], [-1.441682, 4.0871, 6.950062], [-0.681776, 1.719321, 6.955174], [1.422454, 7.038869, 5.810014], [0.728734, 4.673975, 5.76862]]}}, {"cell": "clean (10-13) twin boundary", "dft_version": "0.2.0", "k_mesh": [5, 4, 2], "energy_eV": -492624.10364061885, "stress_GPa": [[1.2645, -0.041, 0.0491], [-0.041, -0.2056, 0.6245], [0.0491, 0.6245, -1.3736]], "total_site_moment_bohr_magnetons": 182.85, "start_made_by": "relaxation in the learned potential PET-OMat", "start_angstrom": {"symbols": ["Co", "Co", "Co", "Co", "Co", "Co", "Co", "Co", "Co", "Co", "Co", "Co", "Co", "Co", "Co", "Co", "Co", "Co", "Co", "Co", "Co", "Co", "Co", "Co", "Co", "Co", "Co", "Co", "Co", "Co", "Co", "Co", "Co", "Co", "Co", "Co", "Co", "Co", "Co", "Co", "Co", "Co", "Co", "Co", "Co", "Co", "Co", "Co", "Co", "Co", "Co", "Co", "Co", "Co", "Co", "Co", "Co", "Co", "Co", "Co", "Co", "Co", "Co", "Co", "Co", "Co", "Co", "Co", "Co", "Co", "Co", "Co", "Co", "Co", "Co", "Co", "Co", "Co", "Co", "Co", "Co", "Co", "Co", "Co", "Co", "Co", "Co", "Co", "Co", "Co", "Co", "Co", "Co", "Co", "Co", "Co"], "cell": [[7.4136, -0.0, -0.0], [-1.2356, 7.573413, -0.0], [-1.215007, 3.408036, 18.323157]], "positions": [[-0.071308, 6.622977, 14.481164], [2.400143, 10.134631, 14.23582], [1.165683, 8.470798, 15.61734], [-0.070311, 4.372035, 15.399248], [2.402095, 10.296046, 16.721732], [1.16606, 6.199172, 16.549107], [-0.068477, 4.54036, 17.865821], [-0.068237, 8.03134, 17.679883], [2.383431, 2.960263, 0.669732], [2.383671, 6.451243, 0.483794], [1.149134, 4.792431, 1.800508], [-0.086902, 0.695556, 1.627882], [2.385504, 6.619567, 2.950367], [1.149511, 2.520805, 2.732275], [-0.084949, 0.856972, 4.113794], [2.386501, 4.368625, 3.86845], [3.635179, 8.303129, 13.210129], [1.162331, 4.779273, 13.293184], [-0.075213, 2.949952, 12.064503], [-0.074289, 6.498415, 12.054003], [1.15883, 4.775444, 10.830948], [1.159183, 8.288173, 10.879035], [2.392717, 6.615387, 9.615849], [1.15929, 2.550564, 9.904503], [1.155904, 8.441039, 8.445111], [-0.077523, 4.376215, 8.733765], [1.156011, 2.70343, 7.470579], [1.156364, 6.216159, 7.518666], [2.389483, 4.493188, 6.295611], [2.390407, 8.041651, 6.285111], [1.152863, 6.21233, 5.05643], [1.151215, 2.688474, 5.139485], [2.399892, 6.622977, 14.481164], [4.871343, 10.134631, 14.23582], [3.636883, 8.470798, 15.61734], [2.400889, 4.372035, 15.399248], [4.873295, 10.296046, 16.721732], [3.63726, 6.199172, 16.549107], [2.402723, 4.54036, 17.865821], [2.402963, 8.03134, 17.679883], [4.854631, 2.960263, 0.669732], [4.854871, 6.451243, 0.483794], [3.620334, 4.792431, 1.800508], [2.384298, 0.695556, 1.627882], [4.856704, 6.619567, 2.950367], [3.620711, 2.520805, 2.732275], [2.386251, 0.856972, 4.113794], [4.857701, 4.368625, 3.86845], [-1.307221, 8.303129, 13.210129], [3.633531, 4.779273, 13.293184], [2.395987, 2.949952, 12.064503], [2.396911, 6.498415, 12.054003], [3.63003, 4.775444, 10.830948], [3.630383, 8.288173, 10.879035], [4.863917, 6.615387, 9.615849], [3.63049, 2.550564, 9.904503], [3.627104, 8.441039, 8.445111], [2.393677, 4.376215, 8.733765], [3.627211, 2.70343, 7.470579], [3.627564, 6.216159, 7.518666], [4.860683, 4.493188, 6.295611], [4.861607, 8.041651, 6.285111], [3.624063, 6.21233, 5.05643], [3.622415, 2.688474, 5.139485], [4.871092, 6.622977, 14.481164], [-0.071057, 10.134631, 14.23582], [-1.305517, 8.470798, 15.61734], [4.872089, 4.372035, 15.399248], [-0.069105, 10.296046, 16.721732], [-1.30514, 6.199172, 16.549107], [4.873923, 4.54036, 17.865821], [4.874163, 8.03134, 17.679883], [-0.087769, 2.960263, 0.669732], [-0.087529, 6.451243, 0.483794], [6.091534, 4.792431, 1.800508], [4.855498, 0.695556, 1.627882], [-0.085696, 6.619567, 2.950367], [6.091911, 2.520805, 2.732275], [4.857451, 0.856972, 4.113794], [-0.084699, 4.368625, 3.86845], [1.163979, 8.303129, 13.210129], [6.104731, 4.779273, 13.293184], [4.867187, 2.949952, 12.064503], [4.868111, 6.498415, 12.054003], [6.10123, 4.775444, 10.830948], [-1.312017, 8.288173, 10.879035], [-0.078483, 6.615387, 9.615849], [6.10169, 2.550564, 9.904503], [-1.315296, 8.441039, 8.445111], [4.864877, 4.376215, 8.733765], [6.098411, 2.70343, 7.470579], [6.098764, 6.216159, 7.518666], [-0.081717, 4.493188, 6.295611], [-0.080793, 8.041651, 6.285111], [6.095263, 6.21233, 5.05643], [6.093615, 2.688474, 5.139485]]}, "relaxed_by_dft_angstrom": {"symbols": ["Co", "Co", "Co", "Co", "Co", "Co", "Co", "Co", "Co", "Co", "Co", "Co", "Co", "Co", "Co", "Co", "Co", "Co", "Co", "Co", "Co", "Co", "Co", "Co", "Co", "Co", "Co", "Co", "Co", "Co", "Co", "Co", "Co", "Co", "Co", "Co", "Co", "Co", "Co", "Co", "Co", "Co", "Co", "Co", "Co", "Co", "Co", "Co", "Co", "Co", "Co", "Co", "Co", "Co", "Co", "Co", "Co", "Co", "Co", "Co", "Co", "Co", "Co", "Co", "Co", "Co", "Co", "Co", "Co", "Co", "Co", "Co", "Co", "Co", "Co", "Co", "Co", "Co", "Co", "Co", "Co", "Co", "Co", "Co", "Co", "Co", "Co", "Co", "Co", "Co", "Co", "Co", "Co", "Co", "Co", "Co"], "cell": [[7.4136, 0.0, 0.0], [-1.2356, 7.573413, 0.0], [-1.215007, 3.408036, 18.323157]], "positions": [[-0.06932, 6.64885, 14.47396], [2.400984, 10.188951, 14.239893], [1.166637, 8.493924, 15.610114], [-0.069882, 4.396785, 15.414468], [2.402877, 10.306472, 16.720107], [1.166482, 6.215333, 16.553379], [-0.067511, 4.54457, 17.866509], [-0.068581, 8.035026, 17.674411], [2.383775, 2.956576, 0.675203], [2.382705, 6.447033, 0.483105], [1.148712, 4.776269, 1.796236], [-0.087683, 0.68513, 1.629508], [2.385076, 6.594818, 2.935146], [1.148557, 2.497679, 2.739501], [-0.08579, 0.802652, 4.109722], [2.384514, 4.342753, 3.875654], [3.637808, 8.35349, 13.205769], [1.164238, 4.825351, 13.292336], [-0.073833, 2.960245, 12.063854], [-0.073758, 6.544958, 12.053278], [1.159217, 4.806254, 10.841246], [1.15712, 8.32475, 10.874947], [2.392562, 6.612077, 9.636264], [1.158405, 2.586865, 9.895426], [1.156789, 8.404738, 8.454189], [-0.077368, 4.379525, 8.713351], [1.158074, 2.666853, 7.474667], [1.155977, 6.185349, 7.508368], [2.388952, 4.446644, 6.296336], [2.389027, 8.031358, 6.285761], [1.150956, 6.166251, 5.057279], [1.148586, 2.638112, 5.143846], [2.40188, 6.64885, 14.47396], [4.872184, 10.188951, 14.239893], [3.637837, 8.493924, 15.610114], [2.401318, 4.396785, 15.414468], [4.874077, 10.306472, 16.720107], [3.637682, 6.215333, 16.553379], [2.403689, 4.54457, 17.866509], [2.402619, 8.035026, 17.674411], [4.854975, 2.956576, 0.675203], [4.853905, 6.447033, 0.483105], [3.619912, 4.776269, 1.796236], [2.383517, 0.68513, 1.629508], [4.856276, 6.594818, 2.935146], [3.619757, 2.497679, 2.739501], [2.38541, 0.802652, 4.109722], [4.855714, 4.342753, 3.875654], [-1.304592, 8.35349, 13.205769], [3.635438, 4.825351, 13.292336], [2.397367, 2.960245, 12.063854], [2.397442, 6.544958, 12.053278], [3.630417, 4.806254, 10.841246], [3.62832, 8.32475, 10.874947], [4.863762, 6.612077, 9.636264], [3.629605, 2.586865, 9.895426], [3.627989, 8.404738, 8.454189], [2.393832, 4.379525, 8.713351], [3.629274, 2.666853, 7.474667], [3.627177, 6.185349, 7.508368], [4.860152, 4.446644, 6.296336], [4.860227, 8.031358, 6.285761], [3.622156, 6.166251, 5.057279], [3.619786, 2.638112, 5.143846], [4.87308, 6.64885, 14.47396], [-0.070216, 10.188951, 14.239893], [-1.304563, 8.493924, 15.610114], [4.872518, 4.396785, 15.414468], [-0.068323, 10.306472, 16.720107], [-1.304718, 6.215333, 16.553379], [4.874889, 4.54457, 17.866509], [4.873819, 8.035026, 17.674411], [-0.087425, 2.956576, 0.675203], [-0.088495, 6.447033, 0.483105], [6.091112, 4.776269, 1.796236], [4.854717, 0.68513, 1.629508], [-0.086124, 6.594818, 2.935146], [6.090957, 2.497679, 2.739501], [4.85661, 0.802652, 4.109722], [-0.086686, 4.342753, 3.875654], [1.166608, 8.35349, 13.205769], [6.106638, 4.825351, 13.292336], [4.868567, 2.960245, 12.063854], [4.868642, 6.544958, 12.053278], [6.101617, 4.806254, 10.841246], [-1.31408, 8.32475, 10.874947], [-0.078638, 6.612077, 9.636264], [6.100805, 2.586865, 9.895426], [-1.314411, 8.404738, 8.454189], [4.865032, 4.379525, 8.713351], [6.100474, 2.666853, 7.474667], [6.098377, 6.185349, 7.508368], [-0.082248, 4.446644, 6.296336], [-0.082173, 8.031358, 6.285761], [6.093356, 6.166251, 5.057279], [6.090986, 2.638112, 5.143846]]}}, {"cell": "(10-13) twin boundary with one Ru", "site": "in place of one Co, 0.0 Å from site 4, with like sites only 2.47 Å apart, 12 neighbours at 2.51–2.60 Å and the next at 3.45, +1.2 µB", "energy_from_the_grain_eV": -0.29, "dft_version": "0.2.0", "k_mesh": [5, 4, 2], "energy_eV": -493382.92364461825, "stress_GPa": [[0.4503, -0.0484, 0.0065], [-0.0484, -0.8438, 0.662], [0.0065, 0.662, -2.3266]], "total_site_moment_bohr_magnetons": 181.94, "start_made_by": "relaxation in the learned potential PET-OMat", "start_angstrom": {"symbols": ["Co", "Co", "Co", "Co", "Co", "Co", "Co", "Co", "Co", "Co", "Co", "Co", "Co", "Co", "Co", "Co", "Co", "Co", "Co", "Co", "Co", "Co", "Co", "Co", "Co", "Co", "Co", "Co", "Co", "Ru", "Co", "Co", "Co", "Co", "Co", "Co", "Co", "Co", "Co", "Co", "Co", "Co", "Co", "Co", "Co", "Co", "Co", "Co", "Co", "Co", "Co", "Co", "Co", "Co", "Co", "Co", "Co", "Co", "Co", "Co", "Co", "Co", "Co", "Co", "Co", "Co", "Co", "Co", "Co", "Co", "Co", "Co", "Co", "Co", "Co", "Co", "Co", "Co", "Co", "Co", "Co", "Co", "Co", "Co", "Co", "Co", "Co", "Co", "Co", "Co", "Co", "Co", "Co", "Co", "Co", "Co"], "cell": [[7.4136, 0.0, 0.0], [-1.2356, 7.573413, 0.0], [-1.215007, 3.408036, 18.323157]], "positions": [[-0.065058, 6.65401, 14.480512], [2.404599, 10.19345, 14.247135], [1.169125, 8.499174, 15.616694], [-0.066993, 4.401499, 15.419934], [2.404904, 10.311489, 16.724131], [1.169502, 6.220392, 16.556917], [-0.065791, 4.549417, 17.868247], [-0.066563, 8.039686, 17.677038], [2.384356, 2.962021, 0.676045], [2.383771, 6.451177, 0.485143], [1.147717, 4.781804, 1.796458], [-0.086189, 0.690195, 1.628789], [2.385113, 6.600153, 2.940048], [1.147196, 2.504006, 2.738148], [-0.085843, 0.802331, 4.109876], [2.378762, 4.348947, 3.872192], [3.644009, 8.357833, 13.21611], [1.166681, 4.830002, 13.300332], [-0.072179, 2.964863, 12.072813], [-0.072471, 6.549104, 12.062278], [1.159436, 4.811619, 10.850866], [1.153431, 8.329077, 10.890907], [2.391421, 6.617975, 9.641904], [1.155971, 2.591751, 9.906221], [1.145333, 8.415254, 8.487775], [-0.077106, 4.378716, 8.721355], [1.162628, 2.665545, 7.480045], [1.143472, 6.17497, 7.526439], [2.386773, 4.4558, 6.301235], [2.387916, 8.055289, 6.289227], [1.138608, 6.154842, 5.049504], [1.148596, 2.635336, 5.148431], [2.406285, 6.653524, 14.480629], [4.87566, 10.193575, 14.246296], [3.640122, 8.498923, 15.616251], [2.404183, 4.401491, 15.41931], [4.876114, 10.311251, 16.723486], [3.641092, 6.220024, 16.557152], [2.405467, 4.550061, 17.867075], [2.404867, 8.039413, 17.677832], [4.856397, 2.961996, 0.6759], [4.85567, 6.451445, 0.483778], [3.620057, 4.781804, 1.797177], [2.38441, 0.688622, 1.625508], [4.857652, 6.597999, 2.932322], [3.620408, 2.501438, 2.736908], [2.374487, 0.811825, 4.086197], [4.860405, 4.348023, 3.871736], [-1.298238, 8.358169, 13.212606], [3.638089, 4.829703, 13.299788], [2.398509, 2.965893, 12.072366], [2.398672, 6.547994, 12.061407], [3.631302, 4.811296, 10.849885], [3.623269, 8.32881, 10.89102], [4.863591, 6.615779, 9.648147], [3.628801, 2.589211, 9.903533], [3.639766, 8.414838, 8.487188], [2.390276, 4.385217, 8.726039], [3.631155, 2.701872, 7.496412], [3.637352, 6.173647, 7.527248], [4.863219, 4.444849, 6.30074], [4.888224, 8.022685, 6.290849], [3.632534, 6.153878, 5.048075], [3.616054, 2.677287, 5.12684], [4.877587, 6.65418, 14.480628], [-0.066592, 10.193604, 14.246628], [-1.301961, 8.499224, 15.61487], [4.875401, 4.40176, 15.419251], [-0.066194, 10.311381, 16.724136], [-1.301376, 6.220391, 16.556626], [4.877468, 4.54937, 17.867978], [4.87618, 8.039544, 17.676097], [-0.086237, 2.961369, 0.675462], [-0.087749, 6.451577, 0.483994], [6.092016, 4.779779, 1.794738], [4.855621, 0.688633, 1.62445], [-0.087092, 6.595746, 2.93339], [6.093895, 2.502349, 2.737624], [4.866187, 0.81136, 4.084947], [-0.088512, 4.341773, 3.87775], [1.173418, 8.357623, 13.216635], [6.109428, 4.830006, 13.300813], [4.869945, 2.965578, 12.072644], [4.870258, 6.548584, 12.062306], [6.103005, 4.809952, 10.852088], [-1.317445, 8.329182, 10.884397], [-0.080508, 6.613121, 9.647807], [6.101945, 2.590084, 9.907461], [-1.313157, 8.40389, 8.462359], [4.871043, 4.384505, 8.726308], [6.101024, 2.663605, 7.48143], [6.098789, 6.180852, 7.51811], [-0.084798, 4.442368, 6.3008], [-0.11235, 8.024437, 6.290593], [6.093602, 6.162093, 5.057219], [6.084929, 2.63279, 5.148293]]}, "relaxed_by_dft_angstrom": {"symbols": ["Co", "Co", "Co", "Co", "Co", "Co", "Co", "Co", "Co", "Co", "Co", "Co", "Co", "Co", "Co", "Co", "Co", "Co", "Co", "Co", "Co", "Co", "Co", "Co", "Co", "Co", "Co", "Co", "Co", "Ru", "Co", "Co", "Co", "Co", "Co", "Co", "Co", "Co", "Co", "Co", "Co", "Co", "Co", "Co", "Co", "Co", "Co", "Co", "Co", "Co", "Co", "Co", "Co", "Co", "Co", "Co", "Co", "Co", "Co", "Co", "Co", "Co", "Co", "Co", "Co", "Co", "Co", "Co", "Co", "Co", "Co", "Co", "Co", "Co", "Co", "Co", "Co", "Co", "Co", "Co", "Co", "Co", "Co", "Co", "Co", "Co", "Co", "Co", "Co", "Co", "Co", "Co", "Co", "Co", "Co", "Co"], "cell": [[7.4136, 0.0, 0.0], [-1.2356, 7.573413, 0.0], [-1.215007, 3.408036, 18.323157]], "positions": [[-0.065514, 6.646939, 14.48253], [2.404807, 10.18853, 14.249726], [1.168936, 8.494613, 15.617609], [-0.066752, 4.397636, 15.421357], [2.404579, 10.309915, 16.721092], [1.168692, 6.217051, 16.558411], [-0.067932, 4.548797, 17.862434], [-0.066677, 8.037927, 17.676071], [2.382966, 2.961416, 0.67223], [2.383823, 6.449627, 0.484135], [1.147835, 4.784439, 1.788618], [-0.085735, 0.69227, 1.62961], [2.385879, 6.607883, 2.931847], [1.144895, 2.509683, 2.733891], [-0.085079, 0.804199, 4.105554], [2.375977, 4.359404, 3.86316], [3.643885, 8.348355, 13.227188], [1.167904, 4.819964, 13.299222], [-0.072506, 2.957316, 12.080155], [-0.072803, 6.541565, 12.069175], [1.15884, 4.803359, 10.858592], [1.147321, 8.327009, 10.901312], [2.39206, 6.620017, 9.646347], [1.152029, 2.592155, 9.910453], [1.146547, 8.428621, 8.51013], [-0.078723, 4.373891, 8.722926], [1.1697, 2.667642, 7.479905], [1.137973, 6.178334, 7.531725], [2.382505, 4.481087, 6.300817], [2.389016, 8.064279, 6.289748], [1.133434, 6.160355, 5.044011], [1.15626, 2.639243, 5.147693], [2.406177, 6.645024, 14.482286], [4.875865, 10.187269, 14.249022], [3.639468, 8.494003, 15.617841], [2.403134, 4.397123, 15.422431], [4.876745, 10.309487, 16.718526], [3.640517, 6.216541, 16.557828], [2.40554, 4.550553, 17.861918], [2.404728, 8.037322, 17.676632], [4.857547, 2.961456, 0.671555], [4.855913, 6.450414, 0.480605], [3.619795, 4.784027, 1.791906], [2.382349, 0.690647, 1.616577], [4.85886, 6.603194, 2.919461], [3.621069, 2.502476, 2.734047], [2.371868, 0.82553, 4.065487], [4.864909, 4.355734, 3.863019], [-1.29773, 8.349899, 13.215431], [3.638585, 4.820129, 13.29899], [2.39892, 2.957067, 12.075728], [2.398249, 6.540749, 12.06407], [3.629704, 4.803501, 10.856852], [3.62518, 8.327331, 10.902147], [4.863186, 6.614946, 9.657462], [3.62735, 2.586476, 9.906616], [3.640234, 8.428984, 8.508192], [2.386992, 4.392035, 8.73397], [3.629382, 2.730959, 7.508795], [3.642928, 6.174998, 7.533406], [4.870088, 4.45401, 6.299506], [4.903486, 8.019748, 6.291194], [3.63699, 6.156276, 5.042165], [3.614056, 2.713706, 5.109264], [4.877508, 6.646836, 14.482644], [-0.066771, 10.187494, 14.248256], [-1.301982, 8.494741, 15.614043], [4.874597, 4.397113, 15.421492], [-0.066244, 10.309643, 16.72094], [-1.302179, 6.218075, 16.556495], [4.879032, 4.548095, 17.862097], [4.875906, 8.037799, 17.675331], [-0.086332, 2.961954, 0.667193], [-0.087927, 6.45229, 0.478913], [6.093607, 4.781023, 1.787981], [4.856783, 0.690478, 1.615759], [-0.088095, 6.596316, 2.923002], [6.096233, 2.505814, 2.732837], [4.868033, 0.825128, 4.065762], [-0.088511, 4.340795, 3.874812], [1.175303, 8.348381, 13.226838], [6.109537, 4.820391, 13.300237], [4.870695, 2.957296, 12.076097], [4.870002, 6.540739, 12.068177], [6.102729, 4.801354, 10.860073], [-1.317567, 8.322634, 10.882478], [-0.080829, 6.607152, 9.654586], [6.102111, 2.588525, 9.911851], [-1.311334, 8.402479, 8.465182], [4.873447, 4.388088, 8.733848], [6.09827, 2.663404, 7.482295], [6.099704, 6.179073, 7.522525], [-0.085399, 4.442686, 6.298358], [-0.12665, 8.022868, 6.290639], [6.094236, 6.163274, 5.052497], [6.080612, 2.633909, 5.146436]]}}, {"cell": "(10-13) twin boundary with one Ru", "site": "in place of one Co, 0.0 Å from site 7, with like sites only 2.45 Å apart, 12 neighbours at 2.46–2.59 Å and the next at 3.42, +1.1 µB", "energy_from_the_grain_eV": -0.127, "dft_version": "0.2.0", "k_mesh": [5, 4, 2], "energy_eV": -493382.75777654425, "stress_GPa": [[0.4095, -0.0485, -0.0038], [-0.0485, -1.0994, 0.6384], [-0.0038, 0.6384, -2.4684]], "total_site_moment_bohr_magnetons": 181.9, "start_made_by": "relaxation in the learned potential PET-OMat", "start_angstrom": {"symbols": ["Co", "Co", "Co", "Co", "Co", "Co", "Co", "Co", "Co", "Co", "Co", "Co", "Co", "Co", "Co", "Co", "Co", "Ru", "Co", "Co", "Co", "Co", "Co", "Co", "Co", "Co", "Co", "Co", "Co", "Co", "Co", "Co", "Co", "Co", "Co", "Co", "Co", "Co", "Co", "Co", "Co", "Co", "Co", "Co", "Co", "Co", "Co", "Co", "Co", "Co", "Co", "Co", "Co", "Co", "Co", "Co", "Co", "Co", "Co", "Co", "Co", "Co", "Co", "Co", "Co", "Co", "Co", "Co", "Co", "Co", "Co", "Co", "Co", "Co", "Co", "Co", "Co", "Co", "Co", "Co", "Co", "Co", "Co", "Co", "Co", "Co", "Co", "Co", "Co", "Co", "Co", "Co", "Co", "Co", "Co", "Co"], "cell": [[7.4136, 0.0, 0.0], [-1.2356, 7.573413, 0.0], [-1.215007, 3.408036, 18.323157]], "positions": [[-0.07757, 6.671229, 14.49238], [2.403747, 10.195657, 14.245665], [1.173366, 8.495826, 15.624744], [-0.079238, 4.397584, 15.444937], [2.406889, 10.307689, 16.731338], [1.169653, 6.21767, 16.558692], [-0.065533, 4.549445, 17.880374], [-0.066678, 8.037757, 17.682985], [2.384599, 2.960921, 0.682577], [2.384041, 6.449877, 0.491797], [1.14828, 4.780088, 1.802636], [-0.087213, 0.688432, 1.637211], [2.385056, 6.597843, 2.940956], [1.149135, 2.501068, 2.744383], [-0.08688, 0.805599, 4.114289], [2.382995, 4.346149, 3.879789], [3.646713, 8.365129, 13.20993], [1.166821, 4.817609, 13.298221], [-0.084922, 2.94049, 12.053181], [-0.084555, 6.568404, 12.043231], [1.160578, 4.814694, 10.81085], [1.152827, 8.325976, 10.871108], [2.394171, 6.617433, 9.633556], [1.158794, 2.590636, 9.892788], [1.15839, 8.408307, 8.45295], [-0.078755, 4.383482, 8.708827], [1.160775, 2.670601, 7.474256], [1.15617, 6.188381, 7.507873], [2.38826, 4.450275, 6.29713], [2.388704, 8.034366, 6.287326], [1.15041, 6.169606, 5.060303], [1.144324, 2.640874, 5.146016], [2.418788, 6.671561, 14.490233], [4.876553, 10.199749, 14.246036], [3.641503, 8.502425, 15.619263], [2.416122, 4.397442, 15.44418], [4.873697, 10.309126, 16.732511], [3.641874, 6.221359, 16.565206], [2.405573, 4.549147, 17.879589], [2.40568, 8.037403, 17.684404], [4.855931, 2.960175, 0.683889], [4.854639, 6.450821, 0.492303], [3.619839, 4.779422, 1.803455], [2.38454, 0.687837, 1.637856], [4.856034, 6.59765, 2.941331], [3.620076, 2.500801, 2.744879], [2.384267, 0.805814, 4.113978], [4.854204, 4.34587, 3.880994], [-1.303672, 8.356235, 13.211235], [3.665542, 4.836608, 13.300517], [2.412231, 2.936924, 12.053176], [2.413562, 6.56829, 12.04236], [3.63027, 4.807471, 10.847247], [3.626451, 8.33666, 10.874049], [4.862097, 6.616845, 9.638943], [3.630922, 2.591691, 9.890912], [3.62986, 8.407995, 8.453782], [2.398762, 4.383069, 8.709038], [3.633521, 2.670376, 7.474531], [3.627847, 6.189435, 7.509245], [4.859669, 4.450047, 6.299113], [4.859657, 8.034696, 6.287494], [3.621685, 6.169311, 5.060679], [3.615193, 2.640919, 5.146491], [4.875742, 6.657901, 14.48371], [-0.066657, 10.14962, 14.272987], [-1.308763, 8.497399, 15.624975], [4.874826, 4.401546, 15.426805], [-0.066527, 10.311473, 16.731928], [-1.30331, 6.219771, 16.565159], [4.876212, 4.547651, 17.877528], [4.874594, 8.03932, 17.686574], [-0.087007, 2.960824, 0.683344], [-0.087813, 6.449971, 0.492369], [6.090517, 4.779549, 1.804364], [4.855784, 0.688221, 1.637639], [-0.086458, 6.598044, 2.941058], [6.091546, 2.500966, 2.745461], [4.855498, 0.80563, 4.114299], [-0.087982, 4.346237, 3.879856], [1.175683, 8.348848, 13.211854], [6.081661, 4.839276, 13.301083], [4.870651, 2.967805, 12.065427], [4.869161, 6.558214, 12.054711], [6.104156, 4.809558, 10.847044], [-1.318187, 8.329876, 10.871698], [-0.080322, 6.616398, 9.632096], [6.099382, 2.594272, 9.891152], [-1.313941, 8.40897, 8.453932], [4.866314, 4.386076, 8.715163], [6.102278, 2.670592, 7.474922], [6.097836, 6.189685, 7.509198], [-0.082972, 4.450108, 6.296972], [-0.08281, 8.034791, 6.288038], [6.092658, 6.169297, 5.060735], [6.086731, 2.640826, 5.146979]]}, "relaxed_by_dft_angstrom": {"symbols": ["Co", "Co", "Co", "Co", "Co", "Co", "Co", "Co", "Co", "Co", "Co", "Co", "Co", "Co", "Co", "Co", "Co", "Ru", "Co", "Co", "Co", "Co", "Co", "Co", "Co", "Co", "Co", "Co", "Co", "Co", "Co", "Co", "Co", "Co", "Co", "Co", "Co", "Co", "Co", "Co", "Co", "Co", "Co", "Co", "Co", "Co", "Co", "Co", "Co", "Co", "Co", "Co", "Co", "Co", "Co", "Co", "Co", "Co", "Co", "Co", "Co", "Co", "Co", "Co", "Co", "Co", "Co", "Co", "Co", "Co", "Co", "Co", "Co", "Co", "Co", "Co", "Co", "Co", "Co", "Co", "Co", "Co", "Co", "Co", "Co", "Co", "Co", "Co", "Co", "Co", "Co", "Co", "Co", "Co", "Co", "Co"], "cell": [[7.4136, 0.0, 0.0], [-1.2356, 7.573413, 0.0], [-1.215007, 3.408036, 18.323157]], "positions": [[-0.088199, 6.682294, 14.500298], [2.395668, 10.200498, 14.241463], [1.176324, 8.490442, 15.635429], [-0.081486, 4.388234, 15.470268], [2.40927, 10.304064, 16.738272], [1.168893, 6.213021, 16.5595], [-0.066686, 4.549041, 17.8943], [-0.06675, 8.036617, 17.688275], [2.384404, 2.964076, 0.682896], [2.384771, 6.450618, 0.497931], [1.148754, 4.781447, 1.805402], [-0.088881, 0.689215, 1.647224], [2.38524, 6.600856, 2.939429], [1.149784, 2.504055, 2.746821], [-0.086832, 0.810319, 4.115342], [2.382941, 4.351397, 3.877915], [3.647107, 8.366741, 13.212938], [1.167983, 4.802145, 13.292964], [-0.082755, 2.911567, 12.033427], [-0.09426, 6.578575, 12.030609], [1.159987, 4.812679, 10.781801], [1.15538, 8.3115, 10.856062], [2.396774, 6.614351, 9.620586], [1.157758, 2.590823, 9.886814], [1.160027, 8.411861, 8.44641], [-0.080758, 4.384519, 8.698656], [1.16248, 2.676227, 7.470777], [1.157231, 6.194853, 7.501706], [2.389736, 4.455741, 6.28953], [2.388241, 8.041304, 6.284835], [1.149584, 6.177942, 5.061284], [1.144288, 2.648509, 5.141466], [2.429386, 6.677215, 14.499835], [4.882892, 10.20679, 14.244113], [3.642367, 8.509412, 15.616683], [2.418651, 4.387036, 15.471021], [4.871914, 10.308943, 16.740955], [3.643025, 6.222993, 16.575346], [2.407139, 4.548512, 17.893439], [2.406148, 8.035116, 17.692657], [4.856382, 2.959988, 0.690871], [4.854627, 6.45082, 0.502944], [3.619986, 4.781277, 1.804856], [2.384132, 0.687575, 1.64593], [4.856295, 6.599905, 2.941417], [3.619651, 2.504535, 2.74636], [2.384861, 0.810068, 4.114137], [4.853957, 4.350471, 3.880361], [-1.30627, 8.35018, 13.210143], [3.67986, 4.833777, 13.300977], [2.409166, 2.901565, 12.03708], [2.423054, 6.580691, 12.031457], [3.624202, 4.797824, 10.856769], [3.628247, 8.338456, 10.866875], [4.86037, 6.606611, 9.634161], [3.631037, 2.588818, 9.880369], [3.631848, 8.406964, 8.446821], [2.400431, 4.384472, 8.698729], [3.636522, 2.674549, 7.471137], [3.628607, 6.197107, 7.498926], [4.860271, 4.455791, 6.297005], [4.860219, 8.041477, 6.283952], [3.621339, 6.177572, 5.060896], [3.615293, 2.64883, 5.142494], [4.875096, 6.660489, 14.493137], [-0.065371, 10.126101, 14.294865], [-1.313284, 8.492411, 15.633042], [4.873839, 4.401257, 15.441084], [-0.066997, 10.310829, 16.737047], [-1.305338, 6.21614, 16.578111], [4.875298, 4.5466, 17.882845], [4.873723, 8.038707, 17.693484], [-0.087765, 2.962002, 0.688511], [-0.088749, 6.450935, 0.499133], [6.091148, 4.781625, 1.805681], [4.856928, 0.68826, 1.647149], [-0.086252, 6.601384, 2.94032], [6.091176, 2.504522, 2.74922], [4.854706, 0.810528, 4.114675], [-0.087373, 4.351831, 3.877625], [1.175757, 8.328095, 13.218753], [6.068225, 4.837408, 13.300089], [4.870491, 2.959561, 12.058388], [4.867644, 6.564047, 12.051596], [6.107489, 4.800206, 10.854481], [-1.321533, 8.318191, 10.853933], [-0.079611, 6.612854, 9.617595], [6.096402, 2.592946, 9.879008], [-1.313421, 8.410973, 8.447407], [4.866314, 4.389616, 8.71423], [6.103771, 2.673609, 7.47186], [6.097633, 6.196797, 7.50023], [-0.0834, 4.455588, 6.289925], [-0.082543, 8.040408, 6.283845], [6.092143, 6.177073, 5.060842], [6.086982, 2.64912, 5.142824]]}}, {"cell": "(10-13) twin boundary with one Ru", "site": "in place of one Co, 0.0 Å from site 6, with like sites only 2.42 Å apart, 12 neighbours at 2.47–2.55 Å and the next at 3.43, +1.0 µB", "energy_from_the_grain_eV": -0.009, "dft_version": "0.2.0", "k_mesh": [5, 4, 2], "energy_eV": -493382.6411572052, "stress_GPa": [[0.444, -0.0501, -0.002], [-0.0501, -1.1885, 0.6773], [-0.002, 0.6773, -2.4148]], "total_site_moment_bohr_magnetons": 181.79, "start_made_by": "relaxation in the learned potential PET-OMat", "start_angstrom": {"symbols": ["Co", "Co", "Co", "Co", "Co", "Co", "Co", "Co", "Co", "Co", "Co", "Co", "Co", "Co", "Co", "Co", "Co", "Co", "Co", "Co", "Co", "Co", "Co", "Co", "Co", "Co", "Co", "Co", "Co", "Co", "Co", "Co", "Co", "Co", "Co", "Co", "Co", "Co", "Co", "Co", "Co", "Co", "Co", "Co", "Co", "Co", "Co", "Co", "Co", "Co", "Co", "Co", "Co", "Co", "Co", "Co", "Co", "Co", "Co", "Co", "Co", "Co", "Co", "Co", "Co", "Co", "Co", "Co", "Co", "Co", "Co", "Co", "Co", "Co", "Co", "Co", "Co", "Co", "Co", "Co", "Co", "Co", "Co", "Co", "Co", "Co", "Co", "Co", "Co", "Ru", "Co", "Co", "Co", "Co", "Co", "Co"], "cell": [[7.4136, 0.0, 0.0], [-1.2356, 7.573413, 0.0], [-1.215007, 3.408036, 18.323157]], "positions": [[-0.064477, 6.653702, 14.483911], [2.404966, 10.192496, 14.24945], [1.168835, 8.498948, 15.617463], [-0.066588, 4.400883, 15.423705], [2.40466, 10.310845, 16.726514], [1.169715, 6.220091, 16.559815], [-0.065428, 4.548947, 17.871461], [-0.066168, 8.039563, 17.680147], [2.383874, 2.961264, 0.67837], [2.383274, 6.451928, 0.486705], [1.148401, 4.780512, 1.800256], [-0.085813, 0.689822, 1.631419], [2.384176, 6.598495, 2.936188], [1.149409, 2.50303, 2.743428], [-0.086235, 0.809143, 4.108406], [2.383248, 4.346938, 3.87938], [3.644911, 8.358352, 13.216701], [1.167664, 4.829128, 13.304274], [-0.071042, 2.963254, 12.07757], [-0.070511, 6.54728, 12.066395], [1.160748, 4.809307, 10.853334], [1.149798, 8.317659, 10.883006], [2.394056, 6.61354, 9.641012], [1.158606, 2.586114, 9.907499], [1.156364, 8.401479, 8.460271], [-0.050372, 4.376603, 8.720915], [1.162346, 2.666151, 7.482228], [1.155535, 6.191818, 7.511426], [2.388466, 4.454185, 6.302756], [2.38764, 8.034124, 6.282438], [1.150004, 6.170401, 5.059917], [1.144864, 2.642433, 5.151057], [2.406197, 6.654447, 14.48279], [4.875275, 10.192985, 14.249629], [3.640261, 8.498612, 15.618235], [2.40376, 4.401214, 15.423371], [4.876224, 10.31075, 16.727033], [3.640748, 6.219463, 16.559842], [2.405368, 4.549329, 17.871466], [2.404504, 8.039508, 17.678876], [4.855846, 2.962251, 0.677709], [4.855087, 6.451695, 0.485847], [3.618026, 4.781475, 1.796638], [2.384128, 0.689627, 1.63204], [4.856699, 6.600762, 2.93281], [3.619624, 2.502459, 2.736728], [2.384043, 0.806684, 4.109567], [4.854742, 4.34855, 3.864119], [-1.298917, 8.356069, 13.219508], [3.638139, 4.829781, 13.307684], [2.397189, 2.961093, 12.076178], [2.397232, 6.550159, 12.063877], [3.617859, 4.810755, 10.871292], [3.617927, 8.330516, 10.891094], [4.86224, 6.654194, 9.65185], [3.612113, 2.57019, 9.911945], [3.627095, 8.419627, 8.458476], [2.368471, 4.379268, 8.721083], [3.606304, 2.64978, 7.453288], [3.618472, 6.210396, 7.498292], [4.859065, 4.454803, 6.26307], [4.858571, 8.03433, 6.282963], [3.620282, 6.172091, 5.051425], [3.618994, 2.642004, 5.135785], [4.877041, 6.654068, 14.483939], [-0.066672, 10.192784, 14.249339], [-1.301944, 8.498688, 15.61939], [4.875306, 4.400781, 15.424363], [-0.066234, 10.310571, 16.726968], [-1.301376, 6.219606, 16.559938], [4.876946, 4.549384, 17.871787], [4.8759, 8.039259, 17.678979], [-0.08558, 2.961386, 0.678345], [-0.087005, 6.451761, 0.48701], [6.092834, 4.781485, 1.796667], [4.855355, 0.689477, 1.630674], [-0.085687, 6.598954, 2.937088], [6.092215, 2.502559, 2.736544], [4.855651, 0.806769, 4.106035], [-0.088159, 4.346806, 3.879343], [1.173004, 8.357158, 13.214424], [6.108731, 4.829705, 13.308777], [4.869889, 2.966241, 12.068904], [4.869875, 6.545298, 12.062618], [6.115597, 4.810339, 10.871644], [-1.307715, 8.324782, 10.893653], [-0.080584, 6.608157, 9.641883], [6.115476, 2.569077, 9.914744], [-1.30905, 8.40794, 8.461957], [4.865319, 4.379707, 8.716377], [6.127809, 2.648864, 7.453376], [6.106913, 6.209125, 7.497214], [-0.082947, 4.452918, 6.302655], [-0.081197, 8.039175, 6.284549], [6.094517, 6.173425, 5.052849], [6.084024, 2.641424, 5.136315]]}, "relaxed_by_dft_angstrom": {"symbols": ["Co", "Co", "Co", "Co", "Co", "Co", "Co", "Co", "Co", "Co", "Co", "Co", "Co", "Co", "Co", "Co", "Co", "Co", "Co", "Co", "Co", "Co", "Co", "Co", "Co", "Co", "Co", "Co", "Co", "Co", "Co", "Co", "Co", "Co", "Co", "Co", "Co", "Co", "Co", "Co", "Co", "Co", "Co", "Co", "Co", "Co", "Co", "Co", "Co", "Co", "Co", "Co", "Co", "Co", "Co", "Co", "Co", "Co", "Co", "Co", "Co", "Co", "Co", "Co", "Co", "Co", "Co", "Co", "Co", "Co", "Co", "Co", "Co", "Co", "Co", "Co", "Co", "Co", "Co", "Co", "Co", "Co", "Co", "Co", "Co", "Co", "Co", "Co", "Co", "Ru", "Co", "Co", "Co", "Co", "Co", "Co"], "cell": [[7.4136, 0.0, 0.0], [-1.2356, 7.573413, 0.0], [-1.215007, 3.408036, 18.323157]], "positions": [[-0.064918, 6.650014, 14.488139], [2.405727, 10.189099, 14.250622], [1.16866, 8.496099, 15.615578], [-0.065964, 4.398255, 15.430896], [2.403895, 10.310527, 16.724608], [1.168827, 6.218739, 16.562501], [-0.065606, 4.549205, 17.871269], [-0.065936, 8.039184, 17.680706], [2.383372, 2.961893, 0.676343], [2.382552, 6.453643, 0.486271], [1.148819, 4.781017, 1.796906], [-0.086028, 0.691973, 1.631887], [2.383716, 6.601694, 2.927549], [1.149475, 2.508446, 2.743012], [-0.085959, 0.816756, 4.103238], [2.382454, 4.35486, 3.875999], [3.645926, 8.351559, 13.227513], [1.169424, 4.821521, 13.305568], [-0.070996, 2.956201, 12.087151], [-0.068595, 6.540047, 12.076457], [1.160786, 4.799775, 10.865413], [1.148985, 8.298252, 10.875603], [2.401671, 6.598961, 9.638585], [1.158584, 2.579477, 9.914851], [1.155116, 8.394683, 8.462853], [-0.035992, 4.372954, 8.725008], [1.165203, 2.665065, 7.484305], [1.156217, 6.198563, 7.506237], [2.396475, 4.459538, 6.306078], [2.383458, 8.038279, 6.270781], [1.148735, 6.17375, 5.05711], [1.144529, 2.654429, 5.14807], [2.40631, 6.649886, 14.487925], [4.874857, 10.190224, 14.252464], [3.64039, 8.496436, 15.621822], [2.401987, 4.398091, 15.430744], [4.876679, 10.311008, 16.726586], [3.639553, 6.217774, 16.562934], [2.405116, 4.550123, 17.871665], [2.403546, 8.03994, 17.678221], [4.855084, 2.964399, 0.675122], [4.854618, 6.45149, 0.485338], [3.616203, 4.784329, 1.790369], [2.383301, 0.691321, 1.633284], [4.856983, 6.605859, 2.92493], [3.619192, 2.50755, 2.732303], [2.38328, 0.809649, 4.105783], [4.85405, 4.358256, 3.848057], [-1.299793, 8.346995, 13.231733], [3.637456, 4.821919, 13.315417], [2.397737, 2.949815, 12.07931], [2.395463, 6.547633, 12.071959], [3.616997, 4.80513, 10.891232], [3.611834, 8.329406, 10.89847], [4.861919, 6.668301, 9.676184], [3.599383, 2.557295, 9.91428], [3.629157, 8.430053, 8.46912], [2.354784, 4.377875, 8.724236], [3.605198, 2.636151, 7.441762], [3.611875, 6.240424, 7.479667], [4.858991, 4.455092, 6.231608], [4.859447, 8.04325, 6.26564], [3.620837, 6.182596, 5.046839], [3.618151, 2.650601, 5.122899], [4.876117, 6.648037, 14.490694], [-0.067162, 10.18748, 14.25607], [-1.30301, 8.496282, 15.623137], [4.874612, 4.396262, 15.432885], [-0.066029, 10.309604, 16.725524], [-1.301977, 6.217617, 16.563534], [4.876605, 4.549468, 17.872143], [4.875518, 8.038355, 17.680089], [-0.085226, 2.962421, 0.67715], [-0.086481, 6.452851, 0.486716], [6.094888, 4.785598, 1.790832], [4.854827, 0.690723, 1.630189], [-0.085733, 6.60363, 2.929081], [6.091699, 2.507176, 2.73148], [4.854541, 0.812316, 4.098867], [-0.087508, 4.353854, 3.87557], [1.173397, 8.352442, 13.215587], [6.109759, 4.82163, 13.316815], [4.8705, 2.962106, 12.065171], [4.869706, 6.540514, 12.072045], [6.115449, 4.80295, 10.891386], [-1.301174, 8.322195, 10.905271], [-0.086416, 6.591931, 9.641081], [6.125231, 2.551233, 9.916356], [-1.304608, 8.408427, 8.47066], [4.866443, 4.392461, 8.715076], [6.13411, 2.636296, 7.440637], [6.114798, 6.236143, 7.476066], [-0.089212, 4.459654, 6.306047], [-0.078315, 8.049669, 6.279767], [6.092978, 6.184434, 5.04825], [6.083228, 2.653889, 5.121085]]}}, {"cell": "clean Σ7(0001) twist boundary", "dft_version": "0.2.0", "k_mesh": [5, 5, 2], "energy_eV": -431046.17620130535, "stress_GPa": [[-1.3442, -0.006, 0.0108], [-0.006, -1.329, -0.0313], [0.0108, -0.0313, -3.2466]], "total_site_moment_bohr_magnetons": 160.09, "start_made_by": "relaxation in the learned potential PET-OMat", "start_angstrom": {"symbols": ["Co", "Co", "Co", "Co", "Co", "Co", "Co", "Co", "Co", "Co", "Co", "Co", "Co", "Co", "Co", "Co", "Co", "Co", "Co", "Co", "Co", "Co", "Co", "Co", "Co", "Co", "Co", "Co", "Co", "Co", "Co", "Co", "Co", "Co", "Co", "Co", "Co", "Co", "Co", "Co", "Co", "Co", "Co", "Co", "Co", "Co", "Co", "Co", "Co", "Co", "Co", "Co", "Co", "Co", "Co", "Co", "Co", "Co", "Co", "Co", "Co", "Co", "Co", "Co", "Co", "Co", "Co", "Co", "Co", "Co", "Co", "Co", "Co", "Co", "Co", "Co", "Co", "Co", "Co", "Co", "Co", "Co", "Co", "Co"], "cell": [[6.178, 2.140122, 0.0], [1.2356, 6.420366, 0.0], [1.2356, -3.56687, 24.167073]], "positions": [[3.109958, 3.232717, 21.205928], [8.099019, 4.728176, 19.216501], [3.102737, -1.06841, 21.168282], [1.842533, -1.735277, 19.167559], [4.30839, 1.082923, 21.205928], [3.066512, 0.329176, 19.167559], [5.570951, 3.195693, 21.205928], [4.329766, 2.503778, 19.193029], [5.565366, -1.063092, 21.180393], [5.607125, 4.547676, 19.216501], [6.792076, 1.072266, 21.168282], [5.461155, 0.375604, 19.216501], [8.036886, 3.227232, 21.168282], [6.844653, 2.497068, 19.167559], [0.62075, 0.366037, 1.018913], [8.038783, 4.641519, 23.182431], [1.853599, 2.504658, 1.017459], [1.856845, -1.771724, 23.183884], [3.093213, 4.64079, 1.018913], [3.09092, 0.359794, 23.183884], [4.332936, 6.784751, 1.018913], [4.329766, 2.503778, 23.198662], [4.329766, 2.503778, 1.002681], [4.326596, -1.777195, 23.182431], [5.568612, 4.647761, 1.017459], [5.56632, 0.366766, 23.182431], [6.802687, 6.77928, 1.017459], [6.805933, 2.502897, 23.183884], [0.560513, 0.27938, 4.984842], [5.549575, 1.774838, 2.995415], [1.814879, 2.510487, 5.033784], [0.622646, 1.780323, 3.033061], [3.198378, 4.631952, 4.984842], [1.867456, 3.935289, 3.033061], [3.052408, 0.459879, 4.984842], [3.094166, 6.070648, 3.02095], [4.329766, 2.503778, 5.008314], [3.088582, 1.811862, 2.995415], [5.593021, 4.678379, 5.033784], [4.351142, 3.924633, 2.995415], [6.816999, 6.742833, 5.033784], [5.556796, 6.075965, 3.033061], [1.35106, -1.677017, 15.078952], [6.196111, 0.234161, 17.068379], [4.862754, 3.838095, 15.116598], [3.460077, 3.582513, 17.117321], [7.140845, 2.893567, 15.078952], [5.698824, 2.717583, 17.117321], [3.261794, -0.125582, 15.078952], [1.858566, -0.349718, 17.091851], [6.800966, 5.357274, 15.104486], [4.126539, -1.165478, 17.068379], [2.90772, 2.2982, 15.116598], [7.609048, 4.162406, 17.068379], [5.218825, 1.375039, 15.116598], [3.830398, 1.211237, 17.117321], [2.564355, 4.742569, 11.098894], [6.095178, 0.264987, 13.102449], [4.855951, 3.824851, 11.100347], [3.448776, 3.620003, 13.100996], [7.151322, 2.913273, 11.098894], [5.736941, 2.708625, 13.100996], [3.273622, -0.144509, 11.098894], [1.858566, -0.349718, 13.086218], [6.800966, 5.357274, 11.115126], [5.38591, 5.152064, 13.102449], [2.922591, 2.298931, 11.100347], [1.508211, 2.094282, 13.102449], [5.210756, 1.387552, 11.100347], [3.803581, 1.182705, 13.100996], [2.463421, 4.773394, 7.132964], [7.308473, 6.684573, 9.122391], [4.829134, 3.796319, 7.084023], [3.440708, 3.632517, 9.084745], [1.050484, 0.84515, 7.132964], [5.751812, 2.709356, 9.084745], [4.532993, 6.173033, 7.132964], [1.858566, -0.349718, 9.096857], [6.800966, 5.357274, 7.109492], [5.397738, 5.133138, 9.122391], [2.960709, 2.289972, 7.084023], [1.518688, 2.113989, 9.122391], [5.199456, 1.425042, 7.084023], [3.796779, 1.169461, 9.084745]]}, "relaxed_by_dft_angstrom": {"symbols": ["Co", "Co", "Co", "Co", "Co", "Co", "Co", "Co", "Co", "Co", "Co", "Co", "Co", "Co", "Co", "Co", "Co", "Co", "Co", "Co", "Co", "Co", "Co", "Co", "Co", "Co", "Co", "Co", "Co", "Co", "Co", "Co", "Co", "Co", "Co", "Co", "Co", "Co", "Co", "Co", "Co", "Co", "Co", "Co", "Co", "Co", "Co", "Co", "Co", "Co", "Co", "Co", "Co", "Co", "Co", "Co", "Co", "Co", "Co", "Co", "Co", "Co", "Co", "Co", "Co", "Co", "Co", "Co", "Co", "Co", "Co", "Co", "Co", "Co", "Co", "Co", "Co", "Co", "Co", "Co", "Co", "Co", "Co", "Co"], "cell": [[6.178, 2.140122, 0.0], [1.2356, 6.420366, 0.0], [1.2356, -3.56687, 24.167073]], "positions": [[3.113488, 3.237392, 21.178122], [8.104955, 4.732617, 19.207993], [3.109112, -1.064983, 21.14821], [1.845696, -1.74068, 19.164713], [4.302576, 1.083643, 21.178122], [3.06961, 0.334617, 19.164713], [5.573234, 3.190298, 21.178122], [4.329766, 2.503778, 19.206269], [5.565366, -1.063092, 21.175832], [5.608003, 4.540315, 19.207993], [6.791856, 1.065032, 21.14821], [5.454341, 0.378523, 19.207993], [8.030731, 3.231041, 21.14821], [6.838393, 2.497031, 19.164713], [0.619379, 0.366729, 1.002921], [8.040153, 4.640826, 23.198422], [1.853692, 2.502887, 0.995248], [1.855358, -1.77269, 23.206095], [3.093298, 4.639257, 1.002921], [3.0925, 0.358989, 23.206095], [4.334221, 6.785591, 1.002921], [4.329766, 2.503778, 23.218346], [4.329766, 2.503778, 0.982997], [4.325311, -1.778036, 23.198422], [5.567032, 4.648567, 0.995248], [5.566234, 0.368299, 23.198422], [6.804175, 6.780246, 0.995248], [6.805841, 2.504668, 23.206095], [0.554578, 0.274939, 4.99335], [5.546044, 1.770163, 3.023222], [1.821139, 2.510525, 5.03663], [0.628802, 1.776515, 3.053133], [3.205192, 4.629032, 4.99335], [1.867677, 3.942524, 3.053133], [3.051529, 0.467241, 4.99335], [3.094166, 6.070648, 3.025511], [4.329766, 2.503778, 4.995074], [3.086298, 1.817257, 3.023222], [5.589923, 4.672939, 5.03663], [4.356956, 3.923913, 3.023222], [6.813837, 6.748235, 5.03663], [5.55042, 6.072539, 3.053133], [1.356725, -1.678507, 15.106758], [6.203522, 0.234343, 17.076887], [4.869883, 3.839346, 15.13667], [3.459219, 3.588715, 17.120167], [7.136722, 2.889405, 15.106758], [5.704623, 2.715225, 17.120167], [3.260251, -0.119931, 15.106758], [1.858566, -0.349718, 17.078611], [6.800966, 5.357274, 15.109048], [4.122676, -1.15915, 17.076887], [2.903072, 2.303748, 15.13667], [7.6055, 4.155896, 17.076887], [5.216344, 1.368239, 15.13667], [3.825457, 1.207394, 17.120167], [2.563706, 4.741177, 11.114885], [6.095826, 0.266379, 13.086458], [4.854928, 3.8263, 11.122559], [3.44701, 3.619842, 13.078785], [7.15044, 2.914531, 11.114885], [5.737685, 2.710235, 13.078785], [3.275152, -0.144374, 11.114885], [1.858566, -0.349718, 13.066533], [6.800966, 5.357274, 11.13481], [5.384381, 5.15193, 13.086458], [2.921848, 2.29732, 11.122559], [1.509092, 2.093025, 13.086458], [5.212523, 1.387713, 11.122559], [3.804604, 1.181256, 13.078785], [2.45601, 4.773212, 7.124457], [7.302807, 6.686062, 9.094585], [4.834076, 3.800162, 7.081176], [3.443188, 3.639317, 9.064674], [1.054032, 0.851659, 7.124457], [5.756461, 2.703808, 9.064674], [4.536856, 6.166706, 7.124457], [1.858566, -0.349718, 9.092295], [6.800966, 5.357274, 7.122733], [5.399281, 5.127486, 9.094585], [2.95491, 2.292331, 7.081176], [1.52281, 2.118151, 9.094585], [5.200313, 1.418841, 7.081176], [3.78965, 1.168209, 9.064674]]}}, {"cell": "Σ7(0001) twist boundary with one Ru", "site": "in place of one Co, 0.1 Å from site 2, with like sites only 2.35 Å apart, 13 neighbours at 2.43–3.01 Å and the next at 3.47, +1.0 µB", "energy_from_the_grain_eV": 0.013, "dft_version": "0.2.0", "k_mesh": [5, 5, 2], "energy_eV": -431804.6945734102, "stress_GPa": [[-2.3654, -0.1059, 0.1301], [-0.1059, -2.3055, -0.2946], [0.1301, -0.2946, -4.2436]], "total_site_moment_bohr_magnetons": 158.97, "start_made_by": "relaxation in the learned potential PET-OMat", "start_angstrom": {"symbols": ["Co", "Co", "Co", "Co", "Co", "Co", "Co", "Co", "Co", "Co", "Co", "Co", "Co", "Co", "Co", "Co", "Co", "Co", "Co", "Co", "Co", "Co", "Co", "Co", "Co", "Co", "Co", "Co", "Co", "Co", "Co", "Co", "Co", "Co", "Co", "Co", "Co", "Co", "Ru", "Co", "Co", "Co", "Co", "Co", "Co", "Co", "Co", "Co", "Co", "Co", "Co", "Co", "Co", "Co", "Co", "Co", "Co", "Co", "Co", "Co", "Co", "Co", "Co", "Co", "Co", "Co", "Co", "Co", "Co", "Co", "Co", "Co", "Co", "Co", "Co", "Co", "Co", "Co", "Co", "Co", "Co", "Co", "Co", "Co"], "cell": [[6.178, 2.140122, 0.0], [1.2356, 6.420366, 0.0], [1.2356, -3.56687, 24.167073]], "positions": [[3.133239, 3.228807, 21.176225], [8.127006, 4.717033, 19.207867], [3.130746, -1.076334, 21.148346], [1.862226, -1.746579, 19.16779], [4.322694, 1.074558, 21.177626], [3.085794, 0.32179, 19.170234], [5.593583, 3.181024, 21.176604], [4.344793, 2.496429, 19.209036], [5.587309, -1.073465, 21.173508], [5.629543, 4.531662, 19.20729], [6.812117, 1.055743, 21.148421], [5.469441, 0.367644, 19.213691], [8.050257, 3.220042, 21.146277], [6.849566, 2.488195, 19.165252], [0.645144, 0.351002, 0.994727], [8.063114, 4.629286, 23.192252], [1.882683, 2.490995, 0.985536], [1.87812, -1.784547, 23.203173], [3.11877, 4.626405, 0.990834], [3.114506, 0.347368, 23.200219], [4.358495, 6.774565, 0.99257], [4.352385, 2.492703, 23.212314], [4.357605, 2.48942, 0.97532], [4.349268, -1.789329, 23.193519], [5.593064, 4.635699, 0.992595], [5.58945, 0.356243, 23.194224], [6.831328, 6.770896, 0.985447], [6.828589, 2.492642, 23.202583], [0.624151, 0.237568, 4.983624], [5.57483, 1.764571, 3.024415], [1.88411, 2.503884, 5.021768], [0.671704, 1.752196, 3.027976], [3.179659, 4.591699, 4.991943], [1.88758, 3.927724, 3.036808], [3.078367, 0.449602, 4.98145], [3.130887, 6.047396, 3.011569], [4.351038, 2.469969, 5.014643], [3.11837, 1.803055, 3.015557], [5.618917, 4.642275, 5.054669], [4.371205, 3.903902, 3.004749], [6.858888, 6.76691, 5.043945], [5.583173, 6.07215, 3.027601], [1.342135, -1.666369, 15.115572], [6.19132, 0.247191, 17.079444], [4.854759, 3.851204, 15.147117], [3.446244, 3.593059, 17.123691], [7.121938, 2.900942, 15.117002], [5.695108, 2.724064, 17.127372], [3.245548, -0.107482, 15.117371], [1.848228, -0.340601, 17.085081], [6.783602, 5.370424, 15.118929], [4.105662, -1.151451, 17.087447], [2.885591, 2.315048, 15.145672], [7.584454, 4.16888, 17.082966], [5.199671, 1.381296, 15.1471], [3.810095, 1.217727, 17.129276], [2.542429, 4.760571, 11.134774], [6.076596, 0.280576, 13.100631], [4.833868, 3.84317, 11.139765], [3.428181, 3.633795, 13.092445], [7.129127, 2.930351, 11.132777], [5.718608, 2.724706, 13.09274], [3.253216, -0.128541, 11.129875], [1.840184, -0.33439, 13.080891], [6.780777, 5.373581, 11.15024], [5.364814, 5.166717, 13.099157], [2.899366, 2.311887, 11.141061], [1.488805, 2.107695, 13.100298], [5.190545, 1.403167, 11.142049], [3.78509, 1.195211, 13.092784], [2.44315, 4.80327, 7.135281], [7.283191, 6.706478, 9.116314], [4.781646, 3.805167, 7.152986], [3.407048, 3.65596, 9.098653], [0.999935, 0.877712, 7.132418], [5.730801, 2.718035, 9.089458], [4.510387, 6.19235, 7.144105], [1.833442, -0.328319, 9.105735], [6.80313, 5.387594, 7.158145], [5.376156, 5.148759, 9.111492], [2.933495, 2.298658, 7.10198], [1.499521, 2.129352, 9.112204], [5.183095, 1.426675, 7.097095], [3.768362, 1.186104, 9.084687]]}, "relaxed_by_dft_angstrom": {"symbols": ["Co", "Co", "Co", "Co", "Co", "Co", "Co", "Co", "Co", "Co", "Co", "Co", "Co", "Co", "Co", "Co", "Co", "Co", "Co", "Co", "Co", "Co", "Co", "Co", "Co", "Co", "Co", "Co", "Co", "Co", "Co", "Co", "Co", "Co", "Co", "Co", "Co", "Co", "Ru", "Co", "Co", "Co", "Co", "Co", "Co", "Co", "Co", "Co", "Co", "Co", "Co", "Co", "Co", "Co", "Co", "Co", "Co", "Co", "Co", "Co", "Co", "Co", "Co", "Co", "Co", "Co", "Co", "Co", "Co", "Co", "Co", "Co", "Co", "Co", "Co", "Co", "Co", "Co", "Co", "Co", "Co", "Co", "Co", "Co"], "cell": [[6.178, 2.140122, 0.0], [1.2356, 6.420366, 0.0], [1.2356, -3.56687, 24.167073]], "positions": [[3.132669, 3.229633, 21.174816], [8.127998, 4.721569, 19.203713], [3.129602, -1.076515, 21.146834], [1.862804, -1.744943, 19.16252], [4.322781, 1.076118, 21.178156], [3.085657, 0.323707, 19.17065], [5.594737, 3.18164, 21.17443], [4.34651, 2.500562, 19.205679], [5.587121, -1.070937, 21.1702], [5.63158, 4.534319, 19.206416], [6.812355, 1.057304, 21.145033], [5.468211, 0.370439, 19.211625], [8.050407, 3.221032, 21.143324], [6.851616, 2.490732, 19.160246], [0.647602, 0.342827, 0.984831], [8.064569, 4.629259, 23.180448], [1.885568, 2.48812, 0.976641], [1.879682, -1.786345, 23.1955], [3.115139, 4.619085, 0.983137], [3.113788, 0.346046, 23.188466], [4.356737, 6.771207, 0.985072], [4.356175, 2.490753, 23.200165], [4.357645, 2.480763, 0.966735], [4.350577, -1.789961, 23.179899], [5.592967, 4.630466, 0.997688], [5.59098, 0.355673, 23.188398], [6.831935, 6.7667, 0.978123], [6.830468, 2.490337, 23.195245], [0.636535, 0.206221, 4.977899], [5.575004, 1.760991, 3.022395], [1.888397, 2.487212, 5.025133], [0.679054, 1.736299, 2.998701], [3.166317, 4.568992, 4.995644], [1.878121, 3.915573, 3.039818], [3.059156, 0.445759, 4.985189], [3.137887, 6.030653, 3.007823], [4.346984, 2.447646, 5.017188], [3.11986, 1.793991, 3.00738], [5.623968, 4.623711, 5.062296], [4.362046, 3.893694, 2.988796], [6.852275, 6.760286, 5.054539], [5.584409, 6.070274, 3.010424], [1.341238, -1.667558, 15.113385], [6.194328, 0.244435, 17.082067], [4.854212, 3.849457, 15.1463], [3.447405, 3.591476, 17.121341], [7.12272, 2.898745, 15.116745], [5.694674, 2.722519, 17.127217], [3.247105, -0.10913, 15.118461], [1.849021, -0.340658, 17.086575], [6.784426, 5.369298, 15.120661], [4.105804, -1.152405, 17.087361], [2.885862, 2.312826, 15.144489], [7.584903, 4.168079, 17.082609], [5.19985, 1.380249, 15.147211], [3.811281, 1.216178, 17.132258], [2.545293, 4.764907, 11.140068], [6.077194, 0.28066, 13.106773], [4.835992, 3.842987, 11.141189], [3.428768, 3.634317, 13.0983], [7.128936, 2.932937, 11.139863], [5.718065, 2.723465, 13.100475], [3.252587, -0.126116, 11.130723], [1.840899, -0.33349, 13.089442], [6.783535, 5.376178, 11.151698], [5.365228, 5.166688, 13.104277], [2.900016, 2.313863, 11.148619], [1.48774, 2.107938, 13.107169], [5.188309, 1.403792, 11.145494], [3.784669, 1.194772, 13.100231], [2.447968, 4.827717, 7.138193], [7.286428, 6.718387, 9.126307], [4.765502, 3.820477, 7.184204], [3.399439, 3.66356, 9.117455], [0.989899, 0.909334, 7.113634], [5.732739, 2.72448, 9.098776], [4.519709, 6.207798, 7.148417], [1.834313, -0.314342, 9.105416], [6.803771, 5.41333, 7.182669], [5.376204, 5.160071, 9.128768], [2.930674, 2.3164, 7.10498], [1.499976, 2.131141, 9.12187], [5.18789, 1.448014, 7.095635], [3.770567, 1.199352, 9.093739]]}}, {"cell": "Σ7(0001) twist boundary with one Ru", "site": "in place of one Co, 0.0 Å from site 5, with like sites only 2.46 Å apart, 12 neighbours at 2.48–2.54 Å and the next at 3.42, +1.0 µB", "energy_from_the_grain_eV": 0.027, "dft_version": "0.2.0", "k_mesh": [5, 5, 2], "energy_eV": -431804.67875944223, "stress_GPa": [[-2.3217, 0.0329, 0.0088], [0.0329, -2.4376, -0.0973], [0.0088, -0.0973, -4.3451]], "total_site_moment_bohr_magnetons": 159.01, "start_made_by": "relaxation in the learned potential PET-OMat", "start_angstrom": {"symbols": ["Ru", "Co", "Co", "Co", "Co", "Co", "Co", "Co", "Co", "Co", "Co", "Co", "Co", "Co", "Co", "Co", "Co", "Co", "Co", "Co", "Co", "Co", "Co", "Co", "Co", "Co", "Co", "Co", "Co", "Co", "Co", "Co", "Co", "Co", "Co", "Co", "Co", "Co", "Co", "Co", "Co", "Co", "Co", "Co", "Co", "Co", "Co", "Co", "Co", "Co", "Co", "Co", "Co", "Co", "Co", "Co", "Co", "Co", "Co", "Co", "Co", "Co", "Co", "Co", "Co", "Co", "Co", "Co", "Co", "Co", "Co", "Co", "Co", "Co", "Co", "Co", "Co", "Co", "Co", "Co", "Co", "Co", "Co", "Co"], "cell": [[6.178, 2.140122, 0.0], [1.2356, 6.420366, 0.0], [1.2356, -3.56687, 24.167073]], "positions": [[3.10384, 3.237958, 21.18117], [8.064426, 4.720416, 19.174713], [3.105724, -1.031981, 21.159539], [1.829007, -1.72876, 19.145533], [4.315425, 1.06815, 21.188166], [3.061052, 0.344839, 19.16776], [5.591333, 3.197097, 21.189038], [4.335597, 2.490973, 19.181262], [5.534439, -1.066846, 21.182058], [5.575108, 4.541047, 19.221511], [6.768971, 1.091781, 21.1556], [5.450254, 0.368076, 19.213072], [8.012539, 3.211844, 21.155639], [6.828386, 2.499766, 19.160689], [0.614228, 0.372114, 1.015832], [8.018642, 4.635573, 23.232757], [1.850962, 2.509436, 1.013039], [1.847119, -1.750044, 23.241484], [3.088476, 4.642128, 1.021079], [3.088856, 0.369849, 23.219542], [4.331487, 6.79382, 1.021548], [4.338898, 2.499859, 23.252716], [4.322817, 2.510602, 1.001037], [4.31372, -1.773004, 23.211478], [5.558451, 4.655128, 1.014588], [5.562936, 0.367566, 23.211599], [6.800088, 6.782118, 1.014569], [6.79945, 2.509443, 23.225015], [0.549262, 0.28142, 5.003973], [5.541571, 1.774651, 3.036238], [1.820054, 2.515606, 5.04943], [0.624932, 1.782064, 3.067087], [3.203795, 4.63481, 5.004031], [1.863715, 3.947458, 3.068413], [3.045239, 0.471828, 5.006443], [3.08927, 6.076118, 3.038836], [4.327606, 2.507538, 5.006519], [3.08207, 1.822563, 3.038859], [5.587835, 4.67889, 5.047386], [4.352494, 3.928194, 3.038796], [6.810639, 6.752081, 5.047736], [5.545232, 6.077915, 3.06779], [1.368745, -1.681761, 15.105787], [6.214028, 0.234091, 17.08159], [4.882706, 3.839246, 15.134886], [3.470075, 3.586416, 17.120114], [7.14877, 2.883723, 15.093761], [5.717029, 2.716257, 17.108016], [3.273305, -0.12381, 15.105899], [1.871629, -0.348317, 17.072558], [6.813719, 5.357351, 15.104144], [4.141749, -1.161912, 17.080797], [2.920307, 2.301854, 15.128273], [7.62479, 4.148484, 17.043012], [5.229615, 1.365266, 15.134172], [3.838621, 1.201435, 17.11571], [2.575032, 4.738838, 11.116466], [6.108012, 0.265153, 13.085443], [4.866217, 3.82456, 11.124343], [3.458605, 3.618697, 13.077695], [7.161781, 2.91227, 11.117389], [5.747124, 2.708163, 13.076643], [3.286701, -0.146507, 11.116567], [1.871224, -0.353084, 13.064596], [6.812044, 5.355473, 11.136654], [5.396204, 5.149697, 13.085681], [2.933367, 2.295419, 11.124563], [1.520752, 2.09151, 13.084371], [5.22371, 1.385647, 11.124744], [3.816003, 1.177745, 13.077784], [2.465193, 4.769207, 7.134566], [7.312021, 6.684003, 9.099976], [4.844444, 3.797194, 7.089007], [3.453255, 3.636728, 9.069746], [1.065523, 0.847876, 7.131879], [5.767108, 2.702232, 9.070416], [4.547459, 6.164516, 7.130588], [1.868781, -0.351776, 9.097314], [6.809327, 5.355349, 7.131117], [5.408467, 5.125264, 9.099144], [2.962545, 2.289772, 7.089341], [1.532221, 2.116009, 9.099582], [5.209618, 1.418564, 7.090649], [3.799252, 1.166078, 9.069759]]}, "relaxed_by_dft_angstrom": {"symbols": ["Ru", "Co", "Co", "Co", "Co", "Co", "Co", "Co", "Co", "Co", "Co", "Co", "Co", "Co", "Co", "Co", "Co", "Co", "Co", "Co", "Co", "Co", "Co", "Co", "Co", "Co", "Co", "Co", "Co", "Co", "Co", "Co", "Co", "Co", "Co", "Co", "Co", "Co", "Co", "Co", "Co", "Co", "Co", "Co", "Co", "Co", "Co", "Co", "Co", "Co", "Co", "Co", "Co", "Co", "Co", "Co", "Co", "Co", "Co", "Co", "Co", "Co", "Co", "Co", "Co", "Co", "Co", "Co", "Co", "Co", "Co", "Co", "Co", "Co", "Co", "Co", "Co", "Co", "Co", "Co", "Co", "Co", "Co", "Co"], "cell": [[6.178, 2.140122, 0.0], [1.2356, 6.420366, 0.0], [1.2356, -3.56687, 24.167073]], "positions": [[3.105076, 3.241311, 21.194191], [8.076503, 4.738338, 19.128971], [3.109722, -1.014535, 21.163427], [1.839852, -1.711833, 19.116461], [4.329796, 1.062062, 21.187222], [3.067893, 0.358512, 19.168741], [5.604958, 3.196909, 21.189091], [4.346301, 2.493102, 19.156544], [5.53019, -1.065811, 21.181547], [5.576091, 4.546103, 19.227123], [6.770729, 1.110342, 21.15208], [5.463789, 0.374018, 19.208284], [8.010011, 3.211562, 21.150176], [6.83564, 2.515121, 19.143113], [0.612856, 0.370798, 1.031582], [8.016598, 4.634648, 23.253991], [1.851776, 2.513236, 1.027293], [1.84872, -1.747257, 23.263092], [3.089381, 4.637342, 1.03439], [3.088044, 0.376448, 23.216316], [4.334849, 6.795501, 1.039024], [4.341076, 2.498501, 23.27367], [4.317686, 2.509895, 1.015478], [4.308786, -1.775926, 23.209019], [5.553435, 4.656928, 1.033141], [5.56958, 0.365728, 23.207576], [6.798644, 6.77612, 1.034199], [6.800437, 2.510191, 23.230869], [0.547823, 0.276143, 5.012299], [5.540076, 1.773818, 3.04022], [1.81789, 2.512459, 5.057226], [0.624823, 1.78137, 3.070418], [3.204638, 4.631539, 5.011214], [1.863138, 3.947489, 3.079261], [3.041483, 0.469508, 5.013605], [3.088693, 6.072837, 3.044156], [4.325685, 2.504137, 5.015183], [3.079371, 1.819875, 3.048208], [5.589144, 4.675136, 5.053815], [4.353701, 3.925122, 3.046904], [6.809342, 6.749839, 5.057502], [5.544495, 6.076991, 3.08164], [1.364721, -1.68834, 15.096934], [6.206349, 0.229361, 17.067831], [4.880166, 3.836942, 15.126492], [3.464309, 3.580052, 17.108329], [7.147004, 2.876658, 15.075378], [5.713789, 2.706478, 17.094551], [3.270632, -0.130696, 15.097643], [1.867827, -0.352958, 17.062482], [6.809581, 5.35355, 15.092914], [4.137623, -1.166334, 17.083212], [2.918731, 2.296384, 15.114677], [7.610174, 4.141056, 17.019807], [5.224782, 1.362657, 15.120993], [3.833143, 1.194539, 17.104312], [2.574525, 4.738425, 11.111646], [6.107831, 0.263475, 13.081197], [4.866864, 3.823717, 11.118115], [3.458403, 3.616531, 13.074507], [7.161568, 2.911184, 11.113819], [5.745633, 2.70619, 13.074702], [3.28578, -0.146951, 11.111502], [1.871466, -0.355401, 13.063759], [6.811308, 5.354439, 11.130793], [5.395413, 5.147323, 13.081918], [2.933801, 2.294927, 11.119344], [1.520172, 2.090031, 13.081142], [5.223254, 1.384909, 11.118206], [3.814452, 1.175131, 13.074595], [2.46242, 4.773527, 7.136491], [7.31307, 6.68453, 9.104813], [4.841905, 3.799352, 7.09191], [3.453102, 3.637122, 9.074159], [1.066872, 0.851426, 7.133546], [5.767548, 2.703711, 9.073075], [4.548857, 6.16593, 7.134922], [1.868793, -0.350818, 9.097244], [6.809159, 5.356763, 7.134671], [5.408596, 5.126184, 9.103145], [2.963379, 2.293058, 7.092812], [1.532327, 2.116685, 9.103946], [5.208719, 1.421235, 7.095413], [3.800256, 1.167401, 9.073106]]}}, {"cell": "Σ7(0001) twist boundary with one Ru", "site": "in place of one Co, 0.0 Å from site 6, with like sites only 2.42 Å apart, 12 neighbours at 2.49–2.54 Å and the next at 3.46, +1.0 µB", "energy_from_the_grain_eV": 0.037, "dft_version": "0.2.0", "k_mesh": [5, 5, 2], "energy_eV": -431804.6702831056, "stress_GPa": [[-2.415, -0.0072, 0.0092], [-0.0072, -2.4561, -0.0814], [0.0092, -0.0814, -4.2326]], "total_site_moment_bohr_magnetons": 159.01, "start_made_by": "relaxation in the learned potential PET-OMat", "start_angstrom": {"symbols": ["Co", "Co", "Co", "Co", "Co", "Co", "Co", "Co", "Co", "Co", "Co", "Co", "Co", "Co", "Co", "Co", "Co", "Co", "Co", "Co", "Co", "Co", "Co", "Co", "Co", "Co", "Co", "Co", "Co", "Co", "Co", "Co", "Co", "Co", "Co", "Co", "Co", "Co", "Co", "Co", "Co", "Co", "Co", "Co", "Co", "Co", "Co", "Co", "Co", "Co", "Co", "Co", "Co", "Co", "Co", "Co", "Co", "Co", "Co", "Co", "Co", "Co", "Co", "Co", "Co", "Ru", "Co", "Co", "Co", "Co", "Co", "Co", "Co", "Co", "Co", "Co", "Co", "Co", "Co", "Co", "Co", "Co", "Co", "Co"], "cell": [[6.178, 2.140122, 0.0], [1.2356, 6.420366, 0.0], [1.2356, -3.56687, 24.167073]], "positions": [[3.108878, 3.240941, 21.189076], [8.09652, 4.737973, 19.223146], [3.103828, -1.060387, 21.159003], [1.839154, -1.738666, 19.180157], [4.29765, 1.087346, 21.189058], [3.063538, 0.339178, 19.175274], [5.568707, 3.19432, 21.189779], [4.324936, 2.505345, 19.220044], [5.55912, -1.059345, 21.186595], [5.597967, 4.542124, 19.220298], [6.786018, 1.068562, 21.160091], [5.447745, 0.380711, 19.219098], [8.026409, 3.235276, 21.160335], [6.83536, 2.499976, 19.181323], [0.615149, 0.371004, 1.008661], [8.034831, 4.644736, 23.206959], [1.849855, 2.506903, 1.001258], [1.850414, -1.769111, 23.214634], [3.089494, 4.643588, 1.008784], [3.087598, 0.362717, 23.214841], [4.330058, 6.789987, 1.008506], [4.324601, 2.507304, 23.226686], [4.325752, 2.507898, 0.988559], [4.319974, -1.774405, 23.206704], [5.563271, 4.65285, 1.000924], [5.560991, 0.371965, 23.207132], [6.800163, 6.784133, 1.001125], [6.80092, 2.508357, 23.2148], [0.549469, 0.279642, 4.993579], [5.541972, 1.773147, 3.02575], [1.819806, 2.514424, 5.038352], [0.625132, 1.780729, 3.057017], [3.203497, 4.632595, 4.99136], [1.863909, 3.945996, 3.055677], [3.045566, 0.470556, 4.996244], [3.089919, 6.074984, 3.02847], [4.327638, 2.506893, 4.995245], [3.082631, 1.820981, 3.026849], [5.587541, 4.677792, 5.037293], [4.353389, 3.927118, 3.02581], [6.810605, 6.750661, 5.03602], [5.545578, 6.076439, 3.056229], [1.369836, -1.676978, 15.117308], [6.213762, 0.234065, 17.095461], [4.870536, 3.822728, 15.168836], [3.465299, 3.585865, 17.141091], [7.13966, 2.890053, 15.11713], [5.713181, 2.708921, 17.135888], [3.257363, -0.105487, 15.138583], [1.864994, -0.355008, 17.095046], [6.827481, 5.355945, 15.141038], [4.135796, -1.163294, 17.087872], [2.913433, 2.303802, 15.152964], [7.620618, 4.145772, 17.094698], [5.226955, 1.360858, 15.146256], [3.839064, 1.203975, 17.13542], [2.578216, 4.743125, 11.115331], [6.128237, 0.274983, 13.091643], [4.857053, 3.80798, 11.101422], [3.43333, 3.604912, 13.083597], [7.154447, 2.914917, 11.116209], [5.743732, 2.682251, 13.084519], [3.274023, -0.13136, 11.094436], [1.846785, -0.336172, 13.072336], [6.830162, 5.357386, 11.112992], [5.393271, 5.15007, 13.089117], [2.931271, 2.295652, 11.117833], [1.540422, 2.078918, 13.092287], [5.22248, 1.379131, 11.124307], [3.81123, 1.205448, 13.085262], [2.464799, 4.770469, 7.122106], [7.31224, 6.687246, 9.089577], [4.843859, 3.797622, 7.080319], [3.448619, 3.638124, 9.058583], [1.064198, 0.848086, 7.120775], [5.767185, 2.700997, 9.060786], [4.547215, 6.165364, 7.122517], [1.865395, -0.351215, 9.087462], [6.808819, 5.355938, 7.122012], [5.407752, 5.126383, 9.094461], [2.961974, 2.290521, 7.07868], [1.532791, 2.112913, 9.087921], [5.20941, 1.419092, 7.078742], [3.800574, 1.169762, 9.058728]]}, "relaxed_by_dft_angstrom": {"symbols": ["Co", "Co", "Co", "Co", "Co", "Co", "Co", "Co", "Co", "Co", "Co", "Co", "Co", "Co", "Co", "Co", "Co", "Co", "Co", "Co", "Co", "Co", "Co", "Co", "Co", "Co", "Co", "Co", "Co", "Co", "Co", "Co", "Co", "Co", "Co", "Co", "Co", "Co", "Co", "Co", "Co", "Co", "Co", "Co", "Co", "Co", "Co", "Co", "Co", "Co", "Co", "Co", "Co", "Co", "Co", "Co", "Co", "Co", "Co", "Co", "Co", "Co", "Co", "Co", "Co", "Ru", "Co", "Co", "Co", "Co", "Co", "Co", "Co", "Co", "Co", "Co", "Co", "Co", "Co", "Co", "Co", "Co", "Co", "Co"], "cell": [[6.178, 2.140122, 0.0], [1.2356, 6.420366, 0.0], [1.2356, -3.56687, 24.167073]], "positions": [[3.110025, 3.241543, 21.199461], [8.097124, 4.745217, 19.234679], [3.104394, -1.059189, 21.168601], [1.844303, -1.734368, 19.190135], [4.298448, 1.087338, 21.19607], [3.065883, 0.340865, 19.181297], [5.569552, 3.196525, 21.201233], [4.328055, 2.509163, 19.230786], [5.559205, -1.057684, 21.195543], [5.604003, 4.543977, 19.22995], [6.786861, 1.070146, 21.16721], [5.450171, 0.384826, 19.226041], [8.028792, 3.236926, 21.169099], [6.838436, 2.50396, 19.193888], [0.615234, 0.369774, 1.010201], [8.035294, 4.645116, 23.207801], [1.849755, 2.506473, 1.003707], [1.851315, -1.768353, 23.214325], [3.089334, 4.642343, 1.010518], [3.087504, 0.363282, 23.214775], [4.330262, 6.788349, 1.010214], [4.32539, 2.506805, 23.225921], [4.325091, 2.506718, 0.99186], [4.320558, -1.774504, 23.208635], [5.563616, 4.651644, 1.004882], [5.562438, 0.372769, 23.208413], [6.799632, 6.782991, 1.003862], [6.801873, 2.507669, 23.214095], [0.550287, 0.272844, 4.985684], [5.542481, 1.771406, 3.018631], [1.817975, 2.511789, 5.03109], [0.625005, 1.778659, 3.05001], [3.206088, 4.629532, 4.984946], [1.864895, 3.943439, 3.049], [3.047038, 0.468371, 4.992524], [3.090793, 6.073207, 3.024164], [4.328459, 2.505184, 4.989931], [3.082791, 1.818177, 3.022106], [5.588843, 4.674854, 5.030847], [4.353724, 3.924861, 3.01816], [6.811706, 6.747608, 5.029653], [5.546645, 6.075204, 3.05074], [1.377026, -1.676653, 15.117899], [6.219053, 0.232796, 17.105183], [4.870849, 3.818828, 15.195768], [3.458228, 3.580367, 17.157273], [7.135608, 2.89557, 15.117292], [5.712391, 2.702387, 17.152272], [3.255479, -0.103696, 15.158135], [1.860467, -0.354428, 17.107303], [6.830035, 5.357672, 15.168317], [4.132155, -1.163393, 17.102992], [2.913842, 2.302717, 15.161438], [7.622885, 4.138214, 17.11269], [5.223998, 1.354941, 15.145658], [3.839343, 1.207378, 17.150282], [2.586736, 4.745367, 11.111752], [6.137998, 0.276493, 13.094494], [4.855802, 3.797657, 11.072388], [3.427824, 3.594086, 13.085411], [7.147815, 2.920914, 11.112359], [5.741574, 2.66832, 13.088597], [3.268019, -0.127692, 11.066864], [1.834901, -0.330203, 13.074826], [6.8367, 5.359935, 11.085056], [5.393115, 5.148461, 13.1012], [2.930237, 2.294585, 11.10287], [1.550508, 2.077918, 13.094587], [5.219437, 1.370242, 11.120264], [3.805114, 1.213698, 13.085419], [2.459763, 4.778053, 7.107561], [7.313273, 6.689973, 9.07919], [4.840186, 3.800643, 7.072962], [3.443385, 3.639813, 9.043648], [1.061616, 0.855924, 7.104829], [5.766594, 2.700415, 9.047938], [4.545094, 6.166837, 7.117704], [1.860331, -0.348277, 9.073433], [6.806146, 5.359917, 7.113938], [5.406324, 5.128299, 9.094366], [2.961755, 2.293847, 7.061218], [1.533968, 2.113148, 9.073336], [5.206779, 1.422035, 7.064811], [3.801387, 1.174433, 9.044085]]}}], "run_times": ["r²SCAN lattice constants in the DFT code (2 atoms): 114 s on 16 vCPUs (AMD EPYC).", "r²SCAN equation of state in the DFT code (2 atoms): 35 s on 16 vCPUs (AMD EPYC).", "vibrations with the learned potential PET-OMat (96 atoms): 72 s on 16 vCPUs (AMD EPYC).", "search for sites, and vibrations, with the learned potential PET-OMat, 4 runs (80 to 96 atoms): 60 to 170 s each on 16 vCPUs (Intel Xeon).", "r²SCAN relaxation, 13 runs (80 to 96 atoms): 153 to 3,025 s each on 60 vCPUs (AMD EPYC, Intel Xeon).", "search for the boundary's structure with the learned potential PET-OMat, 3 runs (80 to 96 atoms): 78 to 117 s each on 16 vCPUs (Intel Xeon).", "r²SCAN relaxation (84 atoms): 2,105 s on 16 vCPUs (Intel Xeon)."]}